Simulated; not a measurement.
{"material": "Pd in hcp Co at 800 K", "family": "solutes at the grain boundaries of liners, plugs and other chip metals", "design": {"metal": "hcp Co", "solute": "Pd", "kelvin": 800}, "subject": "A solute's segregation to high-angle grain boundaries of a metal", "method": "The DFT code: r²SCAN with PAW at 420 eV and Gaussian smearing of 0.2 eV, extrapolated to none, with spin where the host is Co, and a starting spin on solutes that may keep one. One solute lies in a crystal of 96 to 128 atoms, or at one of three high-angle boundaries in a periodic bicrystal of 80 to 112. The learned potential PET-OMat (or PET-MAD, for Ti, and for O and F in Co, Mo and W) picks up to four sites at each, and DFT relaxes them. The boundaries' widths, the harmonic vibrations and the thermal expansion come from such a potential. White and Coghlan's isotherm combines the sites. Each energy is corrected, from DFT's stress, for the strain that the cell would release if the grain could swell or the boundary widen. The boundary's stiffness is the potential's.", "check_against_measurements": {"summary": "No usable free energy of one solute was found measured in any of these metals, so the checks are on others. On fourteen pairs in Cu, Ni, Al, Pt and Nb, the change between two solutes was 0.28 eV off, against 0.46 for predicting no change, and on ten in Fe it was 0.55 against 0.35, mostly since P and S were 1.1 and 0.7 eV too strong, with nearly every large change in the right direction. The measured values were about 0.6 of ours, so the error grows with the strength. Four pairs in hcp metals were checked, which is too few for a verdict. Ca and Y in Mg (−0.37 and −0.25 eV) were near the −0.32 and −0.27 that we derived from single boundaries' profiles (Mouhib 2024, whose own value from the peak is about −0.16, and Robson 2016). Co and Cr in Zr were too strong by 1.2 and 0.5 eV, against tracer diffusion's −0.07 and 0 (Corvalán Moya 2007), and the cause is unchecked. In an as-grown Ru film, which needn't be at equilibrium, one impurity that segregates in our calculation wasn't enriched at the boundaries (Wang and co-workers). Nothing checks the deepest site or the added volume, and the clean boundaries' energies, which the reports print, failed a check against hot metals, by threefold in W and Mo.", "properties": {"free energy of segregation to the boundaries": {"bar": "unchecked", "least_change_taken_as_resolved": "0.7 eV"}}, "failed": {"a clean boundary's energy": "an error in a change of 0.60 in the logarithm, against a bar of 0.30 and 0.50 for predicting no change"}}, "limits": "Three ordered boundaries stand for a polycrystal's. The sites fill independently, so solutes neither attract nor repel one another, beyond their own images 5 to 10 Å away. Whether the solute would dissolve or precipitate isn't tested. A site is set aside if the boundary rebuilds around it and stays so without the solute. In the small cell one grain can slide about 1 Å towards a solute. Such sites are kept, and their number is rough. A solute with no preference comes out near −0.05 eV, since the sites that are counted can make several monolayers. The boundaries in Ti, hcp Co and Au include twins or other boundaries of low energy, since some that are more general rebuild in the potential. r²SCAN in the DFT code gives hcp Co a fault of −75 mJ/m², against a measured 27 (Korner 1983), and magnetises Pd, which is held nonmagnetic here. The causes are unchecked. A solute with spin starts from one state in each cell, and no lower one is sought. In test cells of non-magnetic metals, of which only Cu's had a grain boundary, other starts lowered none by more than 0.13 eV, except Co in Au (0.7 eV). At the twist boundaries of Ti and hcp Co, the k-mesh lacks some of the cell's symmetry along its long axis, which the DFT code may warn of. The effect wasn't measured.", "values": [{"property": "volume that one dissolved atom adds", "value": 5.18, "unit": "Å³"}, {"property": "free energy of segregation to the boundaries", "value": -0.184, "unit": "eV"}, {"property": "segregation energy at the deepest site that was calculated", "value": -0.301, "unit": "eV"}], "free_energy_of_segregation_eV_by_kelvin": {"400": -0.182, "500": -0.179, "600": -0.179, "700": -0.181, "800": -0.184, "900": -0.187}, "report": "Co is hcp here, with a = 2.471 Å, c = 4.017 Å and a bulk modulus of 233 GPa, and is ferromagnetic, with 1.88 µB an atom.\nIn the grain, Pd (in place of one Co, 12 neighbours at 2.52 Å and the next at 3.49, +0.3 µB) changes the volume by +5.18 Å³, or +49% of one Co atom's. The learned potential PET-OMat relaxed that cell, and r²SCAN relaxed it further.\nThe energy to move one Pd from the grain to each site, without vibrations, so that a negative one attracts it. The learned potential PET-OMat picked and first relaxed these sites, and r²SCAN in the DFT code relaxed them further wherever its forces asked for that. A site's number names a place in that clean boundary, and is the same for every solute in this metal. Its count can take in other sites that are nearly alike.\n  (11-22) twin, clean 0.46 J/m² at 0 K:\n    -0.27 eV, counted as 9.9 sites/nm² (in place of one Co, 0.0 Å from site 3, with like sites only 2.48 Å apart, 12 neighbours at 2.54–2.58 Å and the next at 3.42, +0.3 µB)\n    -0.13 eV, counted as 19.8 sites/nm² (in place of one Co, 0.1 Å from site 1, with like sites only 2.31 Å apart, 11 neighbours at 2.41–2.60 Å and the next at 3.15, +0.4 µB)\n    -0.05 eV, counted as 29.7 sites/nm² (in place of one Co, 0.0 Å from site 2, with like sites only 2.46 Å apart, 12 neighbours at 2.50–2.56 Å and the next at 3.42, +0.3 µB)\n    Sites set aside, since the metal stayed rebuilt in the potential once the solute was gone: 2.\n  (10-13) twin, clean 0.31 J/m² at 0 K:\n    -0.30 eV, counted as 5.3 sites/nm² (in place of one Co, 0.0 Å from site 4, with like sites only 2.47 Å apart, 12 neighbours at 2.53–2.59 Å and the next at 3.48, +0.3 µB)\n    -0.07 eV, counted as 21.4 sites/nm² (in place of one Co, 0.0 Å from site 7, with like sites only 2.45 Å apart, 12 neighbours at 2.47–2.60 Å and the next at 3.42, +0.3 µB)\n    -0.01 eV, counted as 21.4 sites/nm² (in place of one Co, 0.0 Å from site 9, with like sites only 2.47 Å apart, 12 neighbours at 2.50–2.53 Å and the next at 3.45, +0.3 µB)\n  Σ7(0001) twist, clean 0.39 J/m² at 0 K:\n    +0.03 eV, counted as 16.2 sites/nm² (in place of one Co, 0.2 Å from site 1, with like sites only 2.26 Å apart, 10 neighbours at 2.36–2.58 Å and the next at 2.85, +0.3 µB)\n    +0.15 eV, counted as 16.2 sites/nm² (in place of one Co, 0.1 Å from site 2, with like sites only 2.35 Å apart, 13 neighbours at 2.41–3.09 Å and the next at 3.50, +0.3 µB)\n    +0.18 eV, counted as 5.4 sites/nm² (in place of one Co, 0.1 Å from site 3, 12 neighbours at 2.48–2.54 Å and the next at 3.49, +0.3 µB)\nTo the three boundaries together, at 800 K and a quarter of a monolayer, the free energy of segregation is -0.18 eV. It would be -0.19 without the vibrations and thermal expansion, which are the learned potential's, on the structures that it relaxed.", "cells": [{"cell": "clean grain", "dft_version": "0.2.0", "k_mesh": [7, 7, 5], "energy_eV": -492626.2541884353, "stress_GPa": [[-0.0817, 0.0, -0.0], [0.0, -0.0817, -0.0], [-0.0, -0.0, -0.3744]], "total_site_moment_bohr_magnetons": 180.86, "start_made_by": "the ideal lattice", "start_angstrom": {"symbols": ["Co", "Co", "Co", "Co", "Co", "Co", "Co", "Co", "Co", "Co", "Co", "Co", "Co", "Co", "Co", "Co", "Co", "Co", "Co", "Co", "Co", "Co", "Co", "Co", "Co", "Co", "Co", "Co", "Co", "Co", "Co", "Co", "Co", "Co", "Co", "Co", "Co", "Co", "Co", "Co", "Co", "Co", "Co", "Co", "Co", "Co", "Co", "Co", "Co", "Co", "Co", "Co", "Co", "Co", "Co", "Co", "Co", "Co", "Co", "Co", "Co", "Co", "Co", "Co", "Co", "Co", "Co", "Co", "Co", "Co", "Co", "Co", "Co", "Co", "Co", "Co", "Co", "Co", "Co", "Co", "Co", "Co", "Co", "Co", "Co", "Co", "Co", "Co", "Co", "Co", "Co", "Co", "Co", "Co", "Co", "Co"], "cell": [[9.8848, 0.0, 0.0], [-4.9424, 8.560488, 0.0], [0.0, 0.0, 12.0507]], "positions": [[0.0, 0.0, 0.0], [0.0, 1.426748, 2.00845], [0.0, 0.0, 4.0169], [0.0, 1.426748, 6.02535], [0.0, 0.0, 8.0338], [0.0, 1.426748, 10.04225], [-1.2356, 2.140122, 0.0], [-1.2356, 3.56687, 2.00845], [-1.2356, 2.140122, 4.0169], [-1.2356, 3.56687, 6.02535], [-1.2356, 2.140122, 8.0338], [-1.2356, 3.56687, 10.04225], [-2.4712, 4.280244, 0.0], [-2.4712, 5.706992, 2.00845], [-2.4712, 4.280244, 4.0169], [-2.4712, 5.706992, 6.02535], [-2.4712, 4.280244, 8.0338], [-2.4712, 5.706992, 10.04225], [-3.7068, 6.420366, 0.0], [-3.7068, 7.847114, 2.00845], [-3.7068, 6.420366, 4.0169], [-3.7068, 7.847114, 6.02535], [-3.7068, 6.420366, 8.0338], [-3.7068, 7.847114, 10.04225], [2.4712, 0.0, 0.0], [2.4712, 1.426748, 2.00845], [2.4712, 0.0, 4.0169], [2.4712, 1.426748, 6.02535], [2.4712, 0.0, 8.0338], [2.4712, 1.426748, 10.04225], [1.2356, 2.140122, 0.0], [1.2356, 3.56687, 2.00845], [1.2356, 2.140122, 4.0169], [1.2356, 3.56687, 6.02535], [1.2356, 2.140122, 8.0338], [1.2356, 3.56687, 10.04225], [0.0, 4.280244, 0.0], [0.0, 5.706992, 2.00845], [0.0, 4.280244, 4.0169], [0.0, 5.706992, 6.02535], [0.0, 4.280244, 8.0338], [0.0, 5.706992, 10.04225], [-1.2356, 6.420366, 0.0], [-1.2356, 7.847114, 2.00845], [-1.2356, 6.420366, 4.0169], [-1.2356, 7.847114, 6.02535], [-1.2356, 6.420366, 8.0338], [-1.2356, 7.847114, 10.04225], [4.9424, 0.0, 0.0], [4.9424, 1.426748, 2.00845], [4.9424, 0.0, 4.0169], [4.9424, 1.426748, 6.02535], [4.9424, 0.0, 8.0338], [4.9424, 1.426748, 10.04225], [3.7068, 2.140122, 0.0], [3.7068, 3.56687, 2.00845], [3.7068, 2.140122, 4.0169], [3.7068, 3.56687, 6.02535], [3.7068, 2.140122, 8.0338], [3.7068, 3.56687, 10.04225], [2.4712, 4.280244, 0.0], [2.4712, 5.706992, 2.00845], [2.4712, 4.280244, 4.0169], [2.4712, 5.706992, 6.02535], [2.4712, 4.280244, 8.0338], [2.4712, 5.706992, 10.04225], [1.2356, 6.420366, 0.0], [1.2356, 7.847114, 2.00845], [1.2356, 6.420366, 4.0169], [1.2356, 7.847114, 6.02535], [1.2356, 6.420366, 8.0338], [1.2356, 7.847114, 10.04225], [7.4136, 0.0, 0.0], [7.4136, 1.426748, 2.00845], [7.4136, 0.0, 4.0169], [7.4136, 1.426748, 6.02535], [7.4136, 0.0, 8.0338], [7.4136, 1.426748, 10.04225], [6.178, 2.140122, 0.0], [6.178, 3.56687, 2.00845], [6.178, 2.140122, 4.0169], [6.178, 3.56687, 6.02535], [6.178, 2.140122, 8.0338], [6.178, 3.56687, 10.04225], [4.9424, 4.280244, 0.0], [4.9424, 5.706992, 2.00845], [4.9424, 4.280244, 4.0169], [4.9424, 5.706992, 6.02535], [4.9424, 4.280244, 8.0338], [4.9424, 5.706992, 10.04225], [3.7068, 6.420366, 0.0], [3.7068, 7.847114, 2.00845], [3.7068, 6.420366, 4.0169], [3.7068, 7.847114, 6.02535], [3.7068, 6.420366, 8.0338], [3.7068, 7.847114, 10.04225]]}, "relaxed_by_dft_angstrom": {"symbols": ["Co", "Co", "Co", "Co", "Co", "Co", "Co", "Co", "Co", "Co", "Co", "Co", "Co", "Co", "Co", "Co", "Co", "Co", "Co", "Co", "Co", "Co", "Co", "Co", "Co", "Co", "Co", "Co", "Co", "Co", "Co", "Co", "Co", "Co", "Co", "Co", "Co", "Co", "Co", "Co", "Co", "Co", "Co", "Co", "Co", "Co", "Co", "Co", "Co", "Co", "Co", "Co", "Co", "Co", "Co", "Co", "Co", "Co", "Co", "Co", "Co", "Co", "Co", "Co", "Co", "Co", "Co", "Co", "Co", "Co", "Co", "Co", "Co", "Co", "Co", "Co", "Co", "Co", "Co", "Co", "Co", "Co", "Co", "Co", "Co", "Co", "Co", "Co", "Co", "Co", "Co", "Co", "Co", "Co", "Co", "Co"], "cell": [[9.8848, 0.0, 0.0], [-4.9424, 8.560488, 0.0], [0.0, 0.0, 12.0507]], "positions": [[-0.0, 0.0, -0.0], [-0.0, 1.426748, 2.00845], [-0.0, 0.0, 4.0169], [-0.0, 1.426748, 6.02535], [-0.0, 0.0, 8.0338], [-0.0, 1.426748, 10.04225], [-1.2356, 2.140122, -0.0], [-1.2356, 3.56687, 2.00845], [-1.2356, 2.140122, 4.0169], [-1.2356, 3.56687, 6.02535], [-1.2356, 2.140122, 8.0338], [-1.2356, 3.56687, 10.04225], [-2.4712, 4.280244, -0.0], [-2.4712, 5.706992, 2.00845], [-2.4712, 4.280244, 4.0169], [-2.4712, 5.706992, 6.02535], [-2.4712, 4.280244, 8.0338], [-2.4712, 5.706992, 10.04225], [-3.7068, 6.420366, -0.0], [-3.7068, 7.847114, 2.00845], [-3.7068, 6.420366, 4.0169], [-3.7068, 7.847114, 6.02535], [-3.7068, 6.420366, 8.0338], [-3.7068, 7.847114, 10.04225], [2.4712, 0.0, -0.0], [2.4712, 1.426748, 2.00845], [2.4712, 0.0, 4.0169], [2.4712, 1.426748, 6.02535], [2.4712, 0.0, 8.0338], [2.4712, 1.426748, 10.04225], [1.2356, 2.140122, -0.0], [1.2356, 3.56687, 2.00845], [1.2356, 2.140122, 4.0169], [1.2356, 3.56687, 6.02535], [1.2356, 2.140122, 8.0338], [1.2356, 3.56687, 10.04225], [-0.0, 4.280244, -0.0], [-0.0, 5.706992, 2.00845], [-0.0, 4.280244, 4.0169], [-0.0, 5.706992, 6.02535], [-0.0, 4.280244, 8.0338], [-0.0, 5.706992, 10.04225], [-1.2356, 6.420366, -0.0], [-1.2356, 7.847114, 2.00845], [-1.2356, 6.420366, 4.0169], [-1.2356, 7.847114, 6.02535], [-1.2356, 6.420366, 8.0338], [-1.2356, 7.847114, 10.04225], [4.9424, 0.0, -0.0], [4.9424, 1.426748, 2.00845], [4.9424, 0.0, 4.0169], [4.9424, 1.426748, 6.02535], [4.9424, 0.0, 8.0338], [4.9424, 1.426748, 10.04225], [3.7068, 2.140122, -0.0], [3.7068, 3.56687, 2.00845], [3.7068, 2.140122, 4.0169], [3.7068, 3.56687, 6.02535], [3.7068, 2.140122, 8.0338], [3.7068, 3.56687, 10.04225], [2.4712, 4.280244, -0.0], [2.4712, 5.706992, 2.00845], [2.4712, 4.280244, 4.0169], [2.4712, 5.706992, 6.02535], [2.4712, 4.280244, 8.0338], [2.4712, 5.706992, 10.04225], [1.2356, 6.420366, -0.0], [1.2356, 7.847114, 2.00845], [1.2356, 6.420366, 4.0169], [1.2356, 7.847114, 6.02535], [1.2356, 6.420366, 8.0338], [1.2356, 7.847114, 10.04225], [7.4136, 0.0, -0.0], [7.4136, 1.426748, 2.00845], [7.4136, 0.0, 4.0169], [7.4136, 1.426748, 6.02535], [7.4136, 0.0, 8.0338], [7.4136, 1.426748, 10.04225], [6.178, 2.140122, -0.0], [6.178, 3.56687, 2.00845], [6.178, 2.140122, 4.0169], [6.178, 3.56687, 6.02535], [6.178, 2.140122, 8.0338], [6.178, 3.56687, 10.04225], [4.9424, 4.280244, -0.0], [4.9424, 5.706992, 2.00845], [4.9424, 4.280244, 4.0169], [4.9424, 5.706992, 6.02535], [4.9424, 4.280244, 8.0338], [4.9424, 5.706992, 10.04225], [3.7068, 6.420366, -0.0], [3.7068, 7.847114, 2.00845], [3.7068, 6.420366, 4.0169], [3.7068, 7.847114, 6.02535], [3.7068, 6.420366, 8.0338], [3.7068, 7.847114, 10.04225]]}}, {"cell": "grain with one Pd", "site": "in place of one Co, 12 neighbours at 2.52 Å and the next at 3.49, +0.3 µB", "energy_from_the_grain_eV": 0.0, "dft_version": "0.2.0", "k_mesh": [7, 7, 5], "energy_eV": -494480.13511471986, "stress_GPa": [[-1.3413, -0.0, -0.0], [-0.0, -1.3413, -0.0], [-0.0, -0.0, -1.4001]], "total_site_moment_bohr_magnetons": 179.55, "start_made_by": "relaxation in the learned potential PET-OMat", "start_angstrom": {"symbols": ["Pd", "Co", "Co", "Co", "Co", "Co", "Co", "Co", "Co", "Co", "Co", "Co", "Co", "Co", "Co", "Co", "Co", "Co", "Co", "Co", "Co", "Co", "Co", "Co", "Co", "Co", "Co", "Co", "Co", "Co", "Co", "Co", "Co", "Co", "Co", "Co", "Co", "Co", "Co", "Co", "Co", "Co", "Co", "Co", "Co", "Co", "Co", "Co", "Co", "Co", "Co", "Co", "Co", "Co", "Co", "Co", "Co", "Co", "Co", "Co", "Co", "Co", "Co", "Co", "Co", "Co", "Co", "Co", "Co", "Co", "Co", "Co", "Co", "Co", "Co", "Co", "Co", "Co", "Co", "Co", "Co", "Co", "Co", "Co", "Co", "Co", "Co", "Co", "Co", "Co", "Co", "Co", "Co", "Co", "Co", "Co"], "cell": [[9.8848, 0.0, 0.0], [-4.9424, 8.560488, 0.0], [0.0, 0.0, 12.0507]], "positions": [[0.000944, 0.003896, 0.004883], [0.000944, 1.458093, 2.064095], [0.000944, 0.003896, 4.039557], [0.000944, 1.434436, 6.030233], [0.000944, 0.003896, 8.020909], [0.000944, 1.458093, 9.996371], [-1.251501, 2.189208, 0.004883], [-1.235713, 3.576479, 2.019434], [-1.239452, 2.147403, 4.028467], [-1.234584, 3.573175, 6.030233], [-1.239452, 2.147403, 8.031999], [-1.235713, 3.576479, 10.041032], [-2.469608, 4.284514, 0.004883], [-2.465837, 5.707117, 2.019434], [-2.471384, 4.283489, 4.025072], [-2.468134, 5.709747, 6.030233], [-2.471384, 4.283489, 8.035394], [-2.465837, 5.707117, 10.041032], [-3.675143, 6.38708, 0.004883], [-3.682085, 7.837286, 2.064095], [-3.705323, 6.418416, 4.028467], [-3.702572, 7.849114, 6.030233], [-3.705323, 6.418416, 8.031999], [-3.682085, 7.837286, 9.996371], [2.519702, -0.004111, 0.004883], [2.47294, 1.431104, 2.011748], [2.477473, 0.006358, 4.028467], [2.474214, 1.43184, 6.030233], [2.477473, 0.006358, 8.031999], [2.47294, 1.431104, 10.048718], [1.253389, 2.189208, 0.004883], [1.237601, 3.576479, 2.019434], [1.24134, 2.147403, 4.028467], [1.236472, 3.573175, 6.030233], [1.24134, 2.147403, 8.031999], [1.237601, 3.576479, 10.041032], [0.000944, 4.290875, 0.004883], [0.000944, 5.710888, 2.01692], [0.000944, 4.284753, 4.024753], [0.000944, 5.710888, 6.030233], [0.000944, 4.284753, 8.035713], [0.000944, 5.710888, 10.043546], [-1.228823, 6.420895, 0.004883], [-1.229181, 7.849069, 2.019434], [-1.234126, 6.423956, 4.024753], [-1.232606, 7.849744, 6.030233], [-1.234126, 6.423956, 8.035713], [-1.229181, 7.849069, 10.041032], [4.943344, 0.003148, 0.004883], [4.943344, 1.429919, 2.014208], [4.943344, 0.005198, 4.025072], [4.943344, 1.431386, 6.030233], [4.943344, 0.005198, 8.035394], [4.943344, 1.429919, 10.046258], [3.711741, 2.146326, 0.004883], [3.707116, 3.571129, 2.014208], [3.708745, 2.144596, 4.020528], [3.708386, 3.570396, 6.030233], [3.708745, 2.144596, 8.039938], [3.707116, 3.571129, 10.046258], [2.471496, 4.284514, 0.004883], [2.467725, 5.707117, 2.019434], [2.473272, 4.283489, 4.025072], [2.470022, 5.709747, 6.030233], [2.473272, 4.283489, 8.035394], [2.467725, 5.707117, 10.041032], [1.230711, 6.420895, 0.004883], [1.231069, 7.849069, 2.019434], [1.236014, 6.423956, 4.024753], [1.234494, 7.849744, 6.030233], [1.236014, 6.423956, 8.035713], [1.231069, 7.849069, 10.041032], [7.366986, -0.004111, 0.004883], [7.413748, 1.431104, 2.011748], [7.409215, 0.006358, 4.028467], [7.412474, 1.43184, 6.030233], [7.409215, 0.006358, 8.031999], [7.413748, 1.431104, 10.048718], [6.174947, 2.146326, 0.004883], [6.179573, 3.571129, 2.014208], [6.177943, 2.144596, 4.020528], [6.178302, 3.570396, 6.030233], [6.177943, 2.144596, 8.039938], [6.179573, 3.571129, 10.046258], [4.943344, 4.279525, 0.004883], [4.943344, 5.709969, 2.011748], [4.943344, 4.282984, 4.020528], [4.943344, 5.708498, 6.030233], [4.943344, 4.282984, 8.039938], [4.943344, 5.709969, 10.048718], [3.677031, 6.38708, 0.004883], [3.683973, 7.837286, 2.064095], [3.707211, 6.418416, 4.028467], [3.70446, 7.849114, 6.030233], [3.707211, 6.418416, 8.031999], [3.683973, 7.837286, 9.996371]]}, "relaxed_by_dft_angstrom": {"symbols": ["Pd", "Co", "Co", "Co", "Co", "Co", "Co", "Co", "Co", "Co", "Co", "Co", "Co", "Co", "Co", "Co", "Co", "Co", "Co", "Co", "Co", "Co", "Co", "Co", "Co", "Co", "Co", "Co", "Co", "Co", "Co", "Co", "Co", "Co", "Co", "Co", "Co", "Co", "Co", "Co", "Co", "Co", "Co", "Co", "Co", "Co", "Co", "Co", "Co", "Co", "Co", "Co", "Co", "Co", "Co", "Co", "Co", "Co", "Co", "Co", "Co", "Co", "Co", "Co", "Co", "Co", "Co", "Co", "Co", "Co", "Co", "Co", "Co", "Co", "Co", "Co", "Co", "Co", "Co", "Co", "Co", "Co", "Co", "Co", "Co", "Co", "Co", "Co", "Co", "Co", "Co", "Co", "Co", "Co", "Co", "Co"], "cell": [[9.8848, 0.0, 0.0], [-4.9424, 8.560488, 0.0], [0.0, 0.0, 12.0507]], "positions": [[0.000944, 0.003896, 0.004883], [0.000944, 1.46061, 2.056449], [0.000944, 0.003896, 4.05087], [0.000944, 1.436624, 6.030233], [0.000944, 0.003896, 8.009596], [0.000944, 1.46061, 10.004017], [-1.248307, 2.193005, 0.004883], [-1.236386, 3.578357, 2.019012], [-1.241079, 2.145603, 4.022222], [-1.234866, 3.573916, 6.030233], [-1.241079, 2.145603, 8.038244], [-1.236386, 3.578357, 10.041454], [-2.472922, 4.282601, 0.004883], [-2.464547, 5.705595, 2.019012], [-2.471226, 4.28358, 4.024486], [-2.467633, 5.709132, 6.030233], [-2.471226, 4.28358, 8.03598], [-2.464547, 5.705595, 10.041454], [-3.670258, 6.387947, 0.004883], [-3.679905, 7.836028, 2.056449], [-3.707695, 6.417908, 4.022222], [-3.700678, 7.848021, 6.030233], [-3.707695, 6.417908, 8.038244], [-3.679905, 7.836028, 10.004017], [2.521393, -0.008775, 0.004883], [2.474334, 1.431909, 2.012733], [2.476728, 0.008666, 4.022222], [2.473163, 1.431233, 6.030233], [2.476728, 0.008666, 8.038244], [2.474334, 1.431909, 10.047733], [1.250195, 2.193005, 0.004883], [1.238274, 3.578357, 2.019012], [1.242967, 2.145603, 4.022222], [1.236754, 3.573916, 6.030233], [1.242967, 2.145603, 8.038244], [1.238274, 3.578357, 10.041454], [0.000944, 4.296196, 0.004883], [0.000944, 5.710888, 2.020999], [0.000944, 4.283509, 4.027422], [0.000944, 5.710888, 6.030233], [0.000944, 4.283509, 8.033044], [0.000944, 5.710888, 10.039467], [-1.224216, 6.418235, 0.004883], [-1.227217, 7.848713, 2.019012], [-1.235203, 6.424578, 4.027422], [-1.231823, 7.849617, 6.030233], [-1.235203, 6.424578, 8.033044], [-1.227217, 7.848713, 10.041454], [4.943344, 0.006974, 0.004883], [4.943344, 1.43103, 2.012954], [4.943344, 0.005016, 4.024486], [4.943344, 1.431238, 6.030233], [4.943344, 0.005016, 8.03598], [4.943344, 1.43103, 10.047512], [3.713424, 2.147298, 0.004883], [3.708078, 3.570574, 2.012954], [3.709597, 2.145088, 4.02127], [3.708258, 3.57047, 6.030233], [3.709597, 2.145088, 8.039196], [3.708078, 3.570574, 10.047512], [2.47481, 4.282601, 0.004883], [2.466435, 5.705595, 2.019012], [2.473114, 4.28358, 4.024486], [2.469521, 5.709132, 6.030233], [2.473114, 4.28358, 8.03598], [2.466435, 5.705595, 10.041454], [1.226104, 6.418235, 0.004883], [1.229105, 7.848713, 2.019012], [1.237091, 6.424578, 4.027422], [1.233711, 7.849617, 6.030233], [1.237091, 6.424578, 8.033044], [1.229105, 7.848713, 10.041454], [7.365295, -0.008775, 0.004883], [7.412354, 1.431909, 2.012733], [7.40996, 0.008666, 4.022222], [7.413525, 1.431233, 6.030233], [7.40996, 0.008666, 8.038244], [7.412354, 1.431909, 10.047733], [6.173264, 2.147298, 0.004883], [6.17861, 3.570574, 2.012954], [6.177091, 2.145088, 4.02127], [6.17843, 3.57047, 6.030233], [6.177091, 2.145088, 8.039196], [6.17861, 3.570574, 10.047512], [4.943344, 4.277581, 0.004883], [4.943344, 5.708359, 2.012733], [4.943344, 4.282, 4.02127], [4.943344, 5.709712, 6.030233], [4.943344, 4.282, 8.039196], [4.943344, 5.708359, 10.047733], [3.672146, 6.387947, 0.004883], [3.681793, 7.836028, 2.056449], [3.709583, 6.417908, 4.022222], [3.702566, 7.848021, 6.030233], [3.709583, 6.417908, 8.038244], [3.681793, 7.836028, 10.004017]]}}, {"cell": "clean (11-22) twin boundary", "dft_version": "0.2.0", "k_mesh": [5, 5, 2], "energy_eV": -410519.5424346271, "stress_GPa": [[1.3604, -0.0, -0.0], [-0.0, 0.4799, -0.1752], [-0.0, -0.1752, 0.0908]], "total_site_moment_bohr_magnetons": 152.52, "start_made_by": "relaxation in the learned potential PET-OMat", "start_angstrom": {"symbols": ["Co", "Co", "Co", "Co", "Co", "Co", "Co", "Co", "Co", "Co", "Co", "Co", "Co", "Co", "Co", "Co", "Co", "Co", "Co", "Co", "Co", "Co", "Co", "Co", "Co", "Co", "Co", "Co", "Co", "Co", "Co", "Co", "Co", "Co", "Co", "Co", "Co", "Co", "Co", "Co", "Co", "Co", "Co", "Co", "Co", "Co", "Co", "Co", "Co", "Co", "Co", "Co", "Co", "Co", "Co", "Co", "Co", "Co", "Co", "Co", "Co", "Co", "Co", "Co", "Co", "Co", "Co", "Co", "Co", "Co", "Co", "Co", "Co", "Co", "Co", "Co", "Co", "Co", "Co", "Co"], "cell": [[4.280244, 4.716176, -0.0], [-4.280244, 4.716176, -0.0], [0.0, 0.786029, 21.322806]], "positions": [[0.723944, 2.575243, 16.57412], [1.429356, 4.933331, 16.57412], [-1.423323, 6.639956, 17.659697], [-0.703622, 8.998044, 17.659697], [-3.556902, 5.983425, 18.693677], [1.429957, 3.625337, 18.693677], [2.86173, 5.321001, 19.757704], [-0.70843, 7.679089, 19.757704], [0.722395, 4.665199, 20.803039], [-2.849339, 7.023287, 20.803039], [2.862517, 3.218918, 0.538792], [-0.709217, 5.577006, 0.538792], [0.721608, 2.563116, 1.584127], [-2.848552, 4.921204, 1.584127], [-1.41678, 6.616868, 2.648154], [3.570079, 4.25878, 2.648154], [0.716799, 1.244161, 3.682134], [1.4365, 3.602249, 3.682134], [-1.416178, 5.308874, 4.767712], [-0.710766, 7.666962, 4.767712], [3.580911, 5.60091, 15.579038], [-1.427612, 7.958998, 15.579038], [0.703545, 3.863299, 14.423604], [-2.830489, 6.221387, 14.423604], [-1.425213, 7.945922, 13.262714], [-0.701731, 5.587834, 13.262714], [0.724181, 2.568097, 12.275909], [1.429119, 4.926185, 12.275909], [-1.421159, 6.626844, 11.177672], [-0.705785, 8.984932, 11.177672], [0.718963, 1.257273, 10.164159], [1.434337, 3.615361, 10.164159], [-1.415941, 5.31602, 9.065922], [-0.711003, 7.674108, 9.065922], [0.714909, 4.65437, 8.079118], [1.438391, 2.296283, 8.079118], [2.843667, 4.020818, 6.918227], [-0.690367, 6.378906, 6.918227], [1.440789, 2.283207, 5.762793], [-3.567734, 4.641295, 5.762793], [0.723944, 7.291419, 16.57412], [-2.850888, 4.933331, 16.57412], [2.856921, 6.639956, 17.659697], [-0.703622, 4.281868, 17.659697], [0.723342, 5.983425, 18.693677], [1.429957, 8.341513, 18.693677], [-1.418514, 5.321001, 19.757704], [-0.70843, 2.962913, 19.757704], [0.722395, 9.381375, 20.803039], [1.430905, 7.023287, 20.803039], [-1.417727, 3.218918, 0.538792], [-0.709217, 0.86083, 0.538792], [0.721608, 7.279292, 1.584127], [1.431692, 4.921204, 1.584127], [-1.41678, 1.900692, 2.648154], [-0.710165, 4.25878, 2.648154], [0.716799, 5.960337, 3.682134], [-2.843743, 3.602249, 3.682134], [2.864065, 5.308874, 4.767712], [-0.710766, 2.950786, 4.767712], [-0.699333, 5.60091, 15.579038], [-1.427612, 3.242822, 15.579038], [0.703545, 8.579475, 14.423604], [1.449755, 6.221387, 14.423604], [-1.425213, 3.229747, 13.262714], [3.578513, 5.587834, 13.262714], [0.724181, 7.284273, 12.275909], [-2.851125, 4.926185, 12.275909], [2.859085, 6.626844, 11.177672], [-0.705785, 4.268756, 11.177672], [0.718963, 5.973449, 10.164159], [-2.845907, 3.615361, 10.164159], [2.864303, 5.31602, 9.065922], [-0.711003, 2.957932, 9.065922], [-3.565335, 4.65437, 8.079118], [1.438391, 7.012458, 8.079118], [-1.436577, 4.020818, 6.918227], [-0.690367, 1.66273, 6.918227], [1.440789, 6.999383, 5.762793], [0.71251, 4.641295, 5.762793]]}, "relaxed_by_dft_angstrom": {"symbols": ["Co", "Co", "Co", "Co", "Co", "Co", "Co", "Co", "Co", "Co", "Co", "Co", "Co", "Co", "Co", "Co", "Co", "Co", "Co", "Co", "Co", "Co", "Co", "Co", "Co", "Co", "Co", "Co", "Co", "Co", "Co", "Co", "Co", "Co", "Co", "Co", "Co", "Co", "Co", "Co", "Co", "Co", "Co", "Co", "Co", "Co", "Co", "Co", "Co", "Co", "Co", "Co", "Co", "Co", "Co", "Co", "Co", "Co", "Co", "Co", "Co", "Co", "Co", "Co", "Co", "Co", "Co", "Co", "Co", "Co", "Co", "Co", "Co", "Co", "Co", "Co", "Co", "Co", "Co", "Co"], "cell": [[4.280244, 4.716176, 0.0], [-4.280244, 4.716176, 0.0], [0.0, 0.786029, 21.322806]], "positions": [[0.732962, 2.529974, 16.562484], [1.420337, 4.888062, 16.562484], [-1.426936, 6.599823, 17.658093], [-0.700009, 8.957911, 17.658093], [-3.56011, 5.962594, 18.68955], [1.433165, 3.604506, 18.68955], [2.861705, 5.31477, 19.758347], [-0.708406, 7.672858, 19.758347], [0.724321, 4.660887, 20.80102], [-2.851266, 7.018975, 20.80102], [2.864443, 3.22323, 0.540811], [-0.711144, 5.581318, 0.540811], [0.721583, 2.569347, 1.583484], [-2.848528, 4.927435, 1.583484], [-1.419988, 6.637699, 2.652281], [3.573287, 4.279611, 2.652281], [0.713186, 1.284294, 3.683738], [1.440113, 3.642382, 3.683738], [-1.40716, 5.354143, 4.779347], [-0.719785, 7.712231, 4.779347], [3.563577, 5.572901, 15.574572], [-1.410278, 7.930989, 15.574572], [0.697778, 3.814383, 14.421093], [-2.824722, 6.172471, 14.421093], [-1.410593, 7.943969, 13.262418], [-0.716351, 5.585881, 13.262418], [0.733114, 2.537089, 12.284213], [1.420186, 4.895177, 12.284213], [-1.429402, 6.611504, 11.176826], [-0.697543, 8.969592, 11.176826], [0.71072, 1.272613, 10.165005], [1.442579, 3.630701, 10.165005], [-1.407008, 5.347028, 9.057618], [-0.719936, 7.705116, 9.057618], [0.729529, 4.656324, 8.079413], [1.423771, 2.298236, 8.079413], [2.8379, 4.069734, 6.920738], [-0.6846, 6.427822, 6.920738], [1.423455, 2.311216, 5.76726], [-3.5504, 4.669304, 5.76726], [0.732962, 7.24615, 16.562484], [-2.859907, 4.888062, 16.562484], [2.853308, 6.599823, 17.658093], [-0.700009, 4.241735, 17.658093], [0.720134, 5.962594, 18.68955], [1.433165, 8.320682, 18.68955], [-1.418539, 5.31477, 19.758347], [-0.708406, 2.956682, 19.758347], [0.724321, 9.377063, 20.80102], [1.428978, 7.018975, 20.80102], [-1.415801, 3.22323, 0.540811], [-0.711144, 0.865142, 0.540811], [0.721583, 7.285523, 1.583484], [1.431716, 4.927435, 1.583484], [-1.419988, 1.921523, 2.652281], [-0.706957, 4.279611, 2.652281], [0.713186, 6.00047, 3.683738], [-2.840131, 3.642382, 3.683738], [2.873084, 5.354143, 4.779347], [-0.719785, 2.996055, 4.779347], [-0.716667, 5.572901, 15.574572], [-1.410278, 3.214813, 15.574572], [0.697778, 8.530559, 14.421093], [1.455522, 6.172471, 14.421093], [-1.410593, 3.227793, 13.262418], [3.563893, 5.585881, 13.262418], [0.733114, 7.253265, 12.284213], [-2.860058, 4.895177, 12.284213], [2.850842, 6.611504, 11.176826], [-0.697543, 4.253416, 11.176826], [0.71072, 5.988789, 10.165005], [-2.837665, 3.630701, 10.165005], [2.873236, 5.347028, 9.057618], [-0.719936, 2.98894, 9.057618], [-3.550715, 4.656324, 8.079413], [1.423771, 7.014412, 8.079413], [-1.442344, 4.069734, 6.920738], [-0.6846, 1.711646, 6.920738], [1.423455, 7.027392, 5.76726], [0.729844, 4.669304, 5.76726]]}}, {"cell": "(11-22) twin boundary with one Pd", "site": "in place of one Co, 0.0 Å from site 3, with like sites only 2.48 Å apart, 12 neighbours at 2.54–2.58 Å and the next at 3.42, +0.3 µB", "energy_from_the_grain_eV": -0.269, "dft_version": "0.2.0", "k_mesh": [5, 5, 2], "energy_eV": -412373.69473182026, "stress_GPa": [[-0.0734, -0.1791, -0.0074], [-0.1791, -0.658, -0.0548], [-0.0074, -0.0548, -1.2597]], "total_site_moment_bohr_magnetons": 151.05, "start_made_by": "relaxation in the learned potential PET-OMat", "start_angstrom": {"symbols": ["Co", "Co", "Co", "Co", "Co", "Co", "Co", "Co", "Co", "Co", "Co", "Co", "Co", "Co", "Co", "Co", "Co", "Co", "Co", "Co", "Co", "Co", "Co", "Co", "Co", "Co", "Co", "Co", "Co", "Co", "Co", "Co", "Co", "Co", "Co", "Co", "Co", "Co", "Co", "Co", "Co", "Co", "Co", "Co", "Co", "Co", "Co", "Co", "Co", "Co", "Co", "Co", "Co", "Co", "Co", "Co", "Co", "Co", "Co", "Co", "Co", "Co", "Co", "Pd", "Co", "Co", "Co", "Co", "Co", "Co", "Co", "Co", "Co", "Co", "Co", "Co", "Co", "Co", "Co", "Co"], "cell": [[4.280244, 4.716176, 0.0], [-4.280244, 4.716176, 0.0], [0.0, 0.786029, 21.322806]], "positions": [[0.747792, 2.530621, 16.590937], [1.420234, 4.868824, 16.620807], [-1.422644, 6.600545, 17.682761], [-0.700317, 8.958655, 17.685894], [-3.55944, 5.962013, 18.714898], [1.437372, 3.600136, 18.720617], [2.862764, 5.315176, 19.779554], [-0.705245, 7.672253, 19.780039], [0.724674, 4.658439, 20.82102], [-2.848895, 7.015734, 20.821812], [2.864676, 3.220946, 0.555717], [-0.708286, 5.579818, 0.556159], [0.721555, 2.566834, 1.595752], [-2.845914, 4.925451, 1.594932], [-1.419662, 6.635146, 2.66067], [3.575745, 4.277132, 2.660061], [0.71337, 1.280863, 3.689066], [1.442941, 3.639359, 3.687734], [-1.406258, 5.351693, 4.781084], [-0.717548, 7.710624, 4.780224], [3.621514, 5.563917, 15.607153], [-1.403327, 7.939613, 15.583554], [0.66221, 3.746194, 14.425649], [-2.805754, 6.175684, 14.426396], [-1.403747, 7.962472, 13.264985], [-0.73474, 5.583584, 13.241338], [0.748347, 2.545768, 12.266249], [1.421142, 4.883125, 12.235112], [-1.425193, 6.621875, 11.162476], [-0.696898, 8.979541, 11.159167], [0.71169, 1.28201, 10.150181], [1.446986, 3.635039, 10.143748], [-1.404652, 5.357469, 9.045382], [-0.716851, 7.714351, 9.046072], [0.730875, 4.664006, 8.069808], [1.425273, 2.30504, 8.068024], [2.838356, 4.071835, 6.915901], [-0.681229, 6.430264, 6.914429], [1.426387, 2.306453, 5.763867], [-3.550023, 4.663739, 5.764961], [0.721495, 7.269073, 16.61974], [-2.850763, 4.893826, 16.598175], [2.858272, 6.599069, 17.676056], [-0.693585, 4.237874, 17.691013], [0.724054, 5.962374, 18.718092], [1.436864, 8.319659, 18.717518], [-1.416867, 5.315569, 19.780769], [-0.706522, 2.954137, 19.779642], [0.72452, 9.375414, 20.820214], [1.431701, 7.017157, 20.821295], [-1.415408, 3.221311, 0.555821], [-0.708854, 0.863344, 0.556142], [0.722039, 7.283295, 1.595435], [1.434327, 4.925159, 1.595263], [-1.419583, 1.918772, 2.660748], [-0.704647, 4.277327, 2.660052], [0.71323, 5.997054, 3.688572], [-2.837129, 3.639784, 3.687825], [2.874129, 5.351471, 4.780795], [-0.717375, 2.994648, 4.780191], [-0.737484, 5.559712, 15.606263], [-1.394565, 3.24046, 15.608878], [0.71575, 8.580621, 14.425784], [1.47148, 6.155647, 14.426169], [-1.396029, 3.264458, 13.238838], [3.622927, 5.587443, 13.240015], [0.721332, 7.284774, 12.236951], [-2.84989, 4.909111, 12.258388], [2.85567, 6.620849, 11.169518], [-0.690288, 4.258921, 11.154267], [0.715744, 5.998231, 10.146696], [-2.833541, 3.639098, 10.146531], [2.874473, 5.356931, 9.046665], [-0.718411, 2.99587, 9.045926], [-3.549249, 4.665928, 8.07068], [1.424833, 7.023257, 8.067885], [-1.441949, 4.07225, 6.915839], [-0.682197, 1.713383, 6.914613], [1.426728, 7.022577, 5.763007], [0.730538, 4.664206, 5.764551]]}, "relaxed_by_dft_angstrom": {"symbols": ["Co", "Co", "Co", "Co", "Co", "Co", "Co", "Co", "Co", "Co", "Co", "Co", "Co", "Co", "Co", "Co", "Co", "Co", "Co", "Co", "Co", "Co", "Co", "Co", "Co", "Co", "Co", "Co", "Co", "Co", "Co", "Co", "Co", "Co", "Co", "Co", "Co", "Co", "Co", "Co", "Co", "Co", "Co", "Co", "Co", "Co", "Co", "Co", "Co", "Co", "Co", "Co", "Co", "Co", "Co", "Co", "Co", "Co", "Co", "Co", "Co", "Co", "Co", "Pd", "Co", "Co", "Co", "Co", "Co", "Co", "Co", "Co", "Co", "Co", "Co", "Co", "Co", "Co", "Co", "Co"], "cell": [[4.280244, 4.716176, 0.0], [-4.280244, 4.716176, 0.0], [0.0, 0.786029, 21.322806]], "positions": [[0.751674, 2.524842, 16.5941], [1.41145, 4.862242, 16.625398], [-1.419698, 6.596513, 17.684473], [-0.700591, 8.950887, 17.691396], [-3.561286, 5.954709, 18.717036], [1.439819, 3.586472, 18.727177], [2.86166, 5.310039, 19.782226], [-0.703882, 7.663628, 19.783683], [0.722763, 4.654893, 20.822407], [-2.848135, 7.011507, 20.824681], [2.861883, 3.221907, 0.557292], [-0.708056, 5.57994, 0.558619], [0.719016, 2.569536, 1.595718], [-2.845671, 4.927544, 1.596048], [-1.423656, 6.637001, 2.660151], [3.576813, 4.278604, 2.659251], [0.709943, 1.289947, 3.688745], [1.442817, 3.648513, 3.688675], [-1.408124, 5.360549, 4.78132], [-0.719343, 7.718882, 4.781237], [3.640406, 5.546612, 15.611408], [-1.39973, 7.946801, 15.588698], [0.667171, 3.733083, 14.428229], [-2.785385, 6.17632, 14.428082], [-1.404559, 7.988375, 13.259104], [-0.731472, 5.596904, 13.236695], [0.752011, 2.546777, 12.26413], [1.408957, 4.885666, 12.228183], [-1.42378, 6.621348, 11.159823], [-0.696939, 8.974751, 11.153351], [0.708263, 1.278557, 10.149866], [1.449111, 3.626108, 10.136368], [-1.405836, 5.353614, 9.042707], [-0.718363, 7.70829, 9.03887], [0.727808, 4.653804, 8.070789], [1.424583, 2.293353, 8.067096], [2.834556, 4.080709, 6.913295], [-0.681319, 6.438728, 6.912197], [1.424919, 2.316825, 5.758963], [-3.551641, 4.674094, 5.761721], [0.720039, 7.265688, 16.624838], [-2.848875, 4.889913, 16.616786], [2.860365, 6.595737, 17.67109], [-0.697692, 4.229239, 17.698734], [0.725633, 5.954416, 18.722376], [1.437261, 8.307741, 18.721058], [-1.418634, 5.310314, 19.781988], [-0.706401, 2.946674, 19.784031], [0.721878, 9.373688, 20.823234], [1.431717, 7.012929, 20.82457], [-1.417513, 3.222952, 0.557043], [-0.70811, 0.862637, 0.557536], [0.719326, 7.286573, 1.595034], [1.434128, 4.92689, 1.594354], [-1.423883, 1.920536, 2.659731], [-0.703446, 4.278126, 2.659773], [0.710222, 6.005921, 3.688316], [-2.837634, 3.648225, 3.688667], [2.872697, 5.360336, 4.781552], [-0.719023, 3.003067, 4.78185], [-0.7295, 5.556315, 15.607567], [-1.399248, 3.243373, 15.608681], [0.714665, 8.59138, 14.427743], [1.483233, 6.169456, 14.426992], [-1.401189, 3.274019, 13.244988], [3.643309, 5.581527, 13.233788], [0.719095, 7.288856, 12.236114], [-2.84717, 4.910866, 12.242031], [2.855432, 6.619447, 11.175973], [-0.695212, 4.251126, 11.147854], [0.714159, 5.995576, 10.142068], [-2.833666, 3.631596, 10.143053], [2.873141, 5.354406, 9.042127], [-0.719822, 2.99098, 9.03912], [-3.55371, 4.657977, 8.070945], [1.424179, 7.013383, 8.0673], [-1.445674, 4.082184, 6.91372], [-0.68282, 1.721842, 6.912851], [1.425217, 7.03247, 5.758986], [0.728421, 4.675032, 5.761342]]}}, {"cell": "(11-22) twin boundary with one Pd", "site": "in place of one Co, 0.1 Å from site 1, with like sites only 2.31 Å apart, 11 neighbours at 2.41–2.60 Å and the next at 3.15, +0.4 µB", "energy_from_the_grain_eV": -0.135, "dft_version": "0.2.0", "k_mesh": [5, 5, 2], "energy_eV": -412373.5523266964, "stress_GPa": [[-0.3009, 0.0612, 0.0081], [0.0612, -0.799, 0.4237], [0.0081, 0.4237, -1.5493]], "total_site_moment_bohr_magnetons": 151.29, "start_made_by": "relaxation in the learned potential PET-OMat", "start_angstrom": {"symbols": ["Co", "Co", "Co", "Co", "Co", "Co", "Co", "Co", "Co", "Co", "Co", "Co", "Co", "Co", "Co", "Co", "Co", "Co", "Co", "Co", "Co", "Co", "Co", "Co", "Co", "Co", "Co", "Co", "Co", "Co", "Co", "Co", "Co", "Co", "Co", "Co", "Co", "Co", "Co", "Co", "Co", "Co", "Co", "Co", "Co", "Co", "Co", "Co", "Co", "Co", "Co", "Co", "Co", "Co", "Co", "Co", "Co", "Co", "Co", "Co", "Co", "Co", "Co", "Co", "Co", "Co", "Co", "Co", "Co", "Co", "Co", "Co", "Co", "Co", "Co", "Pd", "Co", "Co", "Co", "Co"], "cell": [[4.280244, 4.716176, 0.0], [-4.280244, 4.716176, 0.0], [0.0, 0.786029, 21.322806]], "positions": [[0.732401, 2.537432, 16.576469], [1.421552, 4.896365, 16.57521], [-1.427084, 6.609162, 17.667586], [-0.697203, 8.968225, 17.66599], [-3.559441, 5.972888, 18.69524], [1.437079, 3.615376, 18.693569], [2.863604, 5.325486, 19.760244], [-0.703254, 7.684671, 19.758276], [0.726939, 4.671956, 20.797847], [-2.845235, 7.032986, 20.797236], [2.869515, 3.235166, 0.533675], [-0.703104, 5.59459, 0.53243], [0.727243, 2.584328, 1.576809], [-2.840804, 4.94714, 1.567733], [-1.414158, 6.65411, 2.63752], [3.583478, 4.295718, 2.635659], [0.726555, 1.300799, 3.675391], [1.452341, 3.662612, 3.672598], [-1.398476, 5.369374, 4.759454], [-0.711111, 7.730021, 4.761593], [3.565028, 5.583421, 15.592467], [-1.413539, 7.940173, 15.592314], [0.69501, 3.81032, 14.443029], [-2.82714, 6.169046, 14.443567], [-1.412628, 7.922335, 13.287195], [-0.719667, 5.568373, 13.286022], [0.727367, 2.519014, 12.314427], [1.417362, 4.877596, 12.315911], [-1.42936, 6.590708, 11.204934], [-0.696727, 8.955698, 11.214752], [0.71863, 1.256762, 10.199623], [1.441705, 3.606232, 10.208545], [-1.396392, 5.319747, 9.075226], [-0.752048, 7.703733, 9.100927], [0.725199, 4.570355, 8.09519], [1.443136, 2.281481, 8.097726], [2.855104, 4.072349, 6.917646], [-0.741156, 6.401252, 6.886919], [1.429635, 2.33867, 5.760052], [-3.530181, 4.679987, 5.765711], [0.73208, 7.253751, 16.576294], [-2.858427, 4.896115, 16.575442], [2.852826, 6.609399, 17.667888], [-0.696971, 4.251875, 17.665572], [0.720985, 5.97218, 18.695135], [1.4368, 8.331665, 18.693554], [-1.416838, 5.325845, 19.759885], [-0.703663, 2.96878, 19.758256], [0.72732, 9.389711, 20.797294], [1.435123, 7.031692, 20.795787], [-1.411883, 3.235954, 0.534567], [-0.70389, 0.880703, 0.533049], [0.728037, 7.29935, 1.568889], [1.442117, 4.939666, 1.567217], [-1.411704, 1.932905, 2.641799], [-0.699133, 4.291938, 2.632791], [0.71699, 6.00695, 3.64901], [-2.831751, 3.667599, 3.651931], [2.897456, 5.358113, 4.762843], [-0.695503, 3.021627, 4.75428], [-0.715778, 5.58361, 15.590812], [-1.413649, 3.223399, 15.592061], [0.694563, 8.526707, 14.441892], [1.453076, 6.168681, 14.442504], [-1.412264, 3.20795, 13.286628], [3.558351, 5.569199, 13.288458], [0.731963, 7.237307, 12.314149], [-2.861123, 4.880153, 12.316122], [2.846922, 6.592486, 11.203178], [-0.706691, 4.231487, 11.206548], [0.697281, 5.944349, 10.221044], [-2.847439, 3.629548, 10.208706], [2.888365, 5.294966, 9.099831], [-0.681217, 2.963285, 9.097588], [-3.560822, 4.70718, 8.096467], [1.405672, 6.994796, 8.041765], [-1.419208, 4.086043, 6.889617], [-0.635315, 1.721011, 6.89402], [1.447074, 7.043679, 5.640092], [0.753131, 4.704966, 5.76934]]}, "relaxed_by_dft_angstrom": {"symbols": ["Co", "Co", "Co", "Co", "Co", "Co", "Co", "Co", "Co", "Co", "Co", "Co", "Co", "Co", "Co", "Co", "Co", "Co", "Co", "Co", "Co", "Co", "Co", "Co", "Co", "Co", "Co", "Co", "Co", "Co", "Co", "Co", "Co", "Co", "Co", "Co", "Co", "Co", "Co", "Co", "Co", "Co", "Co", "Co", "Co", "Co", "Co", "Co", "Co", "Co", "Co", "Co", "Co", "Co", "Co", "Co", "Co", "Co", "Co", "Co", "Co", "Co", "Co", "Co", "Co", "Co", "Co", "Co", "Co", "Co", "Co", "Co", "Co", "Co", "Co", "Pd", "Co", "Co", "Co", "Co"], "cell": [[4.280244, 4.716176, 0.0], [-4.280244, 4.716176, 0.0], [0.0, 0.786029, 21.322806]], "positions": [[0.731058, 2.528659, 16.577571], [1.421164, 4.885454, 16.572809], [-1.434546, 6.602284, 17.663149], [-0.694825, 8.961466, 17.667444], [-3.56765, 5.981582, 18.696772], [1.441205, 3.624609, 18.696597], [2.857045, 5.333806, 19.763515], [-0.703914, 7.686676, 19.75657], [0.716394, 4.680272, 20.796291], [-2.846111, 7.041583, 20.792884], [2.860492, 3.255196, 0.529907], [-0.702621, 5.615379, 0.531195], [0.718943, 2.616079, 1.582883], [-2.843393, 4.97759, 1.559378], [-1.42507, 6.685908, 2.631819], [3.579506, 4.318079, 2.628713], [0.723956, 1.342992, 3.683455], [1.455931, 3.708226, 3.677164], [-1.412182, 5.401818, 4.74217], [-0.712662, 7.746328, 4.760895], [3.568692, 5.580372, 15.602636], [-1.415421, 7.940078, 15.593901], [0.690566, 3.785252, 14.449216], [-2.820974, 6.145808, 14.448865], [-1.411776, 7.903198, 13.284765], [-0.716773, 5.565662, 13.278827], [0.733941, 2.500174, 12.325043], [1.413012, 4.866409, 12.322419], [-1.420183, 6.568589, 11.196662], [-0.699136, 8.941692, 11.214832], [0.733991, 1.21478, 10.221798], [1.429317, 3.586126, 10.232631], [-1.366475, 5.270522, 9.075376], [-0.742046, 7.688652, 9.100632], [0.754391, 4.475354, 8.086572], [1.458792, 2.227995, 8.131421], [2.897936, 4.07582, 6.903663], [-0.823534, 6.374275, 6.884153], [1.395558, 2.432575, 5.779892], [-3.493271, 4.708618, 5.774857], [0.726897, 7.241798, 16.575719], [-2.859003, 4.88279, 16.574189], [2.844315, 6.602745, 17.668668], [-0.694004, 4.245957, 17.665424], [0.711501, 5.979407, 18.696675], [1.439647, 8.340131, 18.697056], [-1.42413, 5.334598, 19.760612], [-0.703626, 2.972723, 19.756681], [0.717644, 9.400163, 20.795688], [1.434386, 7.036851, 20.788936], [-1.422288, 3.253034, 0.531149], [-0.704874, 0.906135, 0.532776], [0.722012, 7.326012, 1.562507], [1.445141, 4.963479, 1.561174], [-1.419206, 1.960617, 2.649873], [-0.697929, 4.312721, 2.615839], [0.706356, 6.040917, 3.639989], [-2.841573, 3.715025, 3.628697], [2.908355, 5.385998, 4.772982], [-0.692423, 3.07096, 4.737291], [-0.713745, 5.574975, 15.591797], [-1.418078, 3.216756, 15.602051], [0.691176, 8.501014, 14.447207], [1.459754, 6.147316, 14.444224], [-1.406478, 3.198627, 13.293719], [3.56122, 5.54814, 13.294744], [0.7421, 7.225033, 12.314909], [-2.857851, 4.869416, 12.325512], [2.856995, 6.559329, 11.224354], [-0.713405, 4.210532, 11.20217], [0.708055, 5.927703, 10.222948], [-2.851148, 3.588538, 10.179268], [2.886771, 5.268761, 9.110605], [-0.69262, 2.894403, 9.106518], [-3.558653, 4.680872, 8.116158], [1.394298, 6.935771, 7.99603], [-1.396634, 4.051784, 6.901208], [-0.613972, 1.703737, 6.901058], [1.470841, 7.107837, 5.593738], [0.74789, 4.803737, 5.765531]]}}, {"cell": "(11-22) twin boundary with one Pd", "site": "in place of one Co, 0.0 Å from site 2, with like sites only 2.46 Å apart, 12 neighbours at 2.50–2.56 Å and the next at 3.42, +0.3 µB", "energy_from_the_grain_eV": -0.054, "dft_version": "0.2.0", "k_mesh": [5, 5, 2], "energy_eV": -412373.4784152492, "stress_GPa": [[-0.1035, -0.0062, -0.0348], [-0.0062, -0.8863, 0.0698], [-0.0348, 0.0698, -1.285]], "total_site_moment_bohr_magnetons": 151.13, "start_made_by": "relaxation in the learned potential PET-OMat", "start_angstrom": {"symbols": ["Co", "Co", "Co", "Co", "Co", "Co", "Co", "Co", "Co", "Co", "Co", "Co", "Co", "Co", "Co", "Co", "Co", "Co", "Co", "Pd", "Co", "Co", "Co", "Co", "Co", "Co", "Co", "Co", "Co", "Co", "Co", "Co", "Co", "Co", "Co", "Co", "Co", "Co", "Co", "Co", "Co", "Co", "Co", "Co", "Co", "Co", "Co", "Co", "Co", "Co", "Co", "Co", "Co", "Co", "Co", "Co", "Co", "Co", "Co", "Co", "Co", "Co", "Co", "Co", "Co", "Co", "Co", "Co", "Co", "Co", "Co", "Co", "Co", "Co", "Co", "Co", "Co", "Co", "Co", "Co"], "cell": [[4.280244, 4.716176, 0.0], [-4.280244, 4.716176, 0.0], [0.0, 0.786029, 21.322806]], "positions": [[0.733506, 2.533718, 16.564185], [1.422728, 4.892441, 16.563538], [-1.426568, 6.604274, 17.656383], [-0.697241, 8.963532, 17.65469], [-3.559986, 5.968308, 18.684401], [1.436649, 3.610165, 18.682861], [2.862451, 5.321489, 19.749105], [-0.705071, 7.679901, 19.746939], [0.726183, 4.665213, 20.786904], [-2.847344, 7.025432, 20.787549], [2.868424, 3.229542, 0.522479], [-0.705715, 5.588552, 0.519767], [0.725822, 2.576037, 1.566279], [-2.847798, 4.935561, 1.563806], [-1.424898, 6.621249, 2.601899], [3.571974, 4.309934, 2.608216], [0.725815, 1.293018, 3.673994], [1.416519, 3.664538, 3.653108], [-1.407953, 5.316433, 4.781531], [-0.712386, 7.720965, 4.795129], [3.56632, 5.577903, 15.579604], [-1.411128, 7.934563, 15.580353], [0.698003, 3.812563, 14.429504], [-2.823754, 6.170355, 14.429311], [-1.409812, 7.935755, 13.27464], [-0.715506, 5.578732, 13.274751], [0.734278, 2.529766, 12.300438], [1.422441, 4.888263, 12.300203], [-1.428395, 6.602089, 11.196153], [-0.695261, 8.959939, 11.19698], [0.711098, 1.261015, 10.189654], [1.445171, 3.620641, 10.186135], [-1.407629, 5.333797, 9.088146], [-0.717968, 7.695808, 9.085706], [0.733511, 4.645263, 8.099859], [1.422531, 2.282177, 8.114411], [2.820166, 4.088753, 6.983664], [-0.695263, 6.396703, 6.980638], [1.373713, 2.323742, 5.807629], [-3.500551, 4.728754, 5.812434], [0.733289, 7.250048, 16.564193], [-2.857259, 4.89252, 16.563681], [2.85326, 6.604739, 17.656217], [-0.696771, 4.246834, 17.655104], [0.720801, 5.967572, 18.684677], [1.435746, 8.3268, 18.682885], [-1.418328, 5.320216, 19.748636], [-0.705239, 2.964806, 19.747064], [0.725553, 9.382417, 20.789275], [1.432079, 7.028131, 20.787543], [-1.414412, 3.230378, 0.526026], [-0.706912, 0.875838, 0.520743], [0.727185, 7.2953, 1.571681], [1.438395, 4.939571, 1.558064], [-1.40657, 1.933431, 2.637105], [-0.699436, 4.285678, 2.628766], [0.746313, 5.982104, 3.653392], [-2.796967, 3.660465, 3.665071], [2.882155, 5.415183, 4.785491], [-0.702108, 3.010653, 4.776903], [-0.714253, 5.578086, 15.579555], [-1.411036, 3.218529, 15.580564], [0.697973, 8.528185, 14.429757], [1.457194, 6.169838, 14.429449], [-1.409416, 3.218631, 13.274787], [3.565524, 5.578303, 13.274343], [0.732886, 7.244925, 12.301024], [-2.857163, 4.886659, 12.300727], [2.851184, 6.603297, 11.19787], [-0.694202, 4.243946, 11.197774], [0.711406, 5.976992, 10.18397], [-2.835971, 3.616602, 10.189567], [2.877008, 5.340378, 9.087908], [-0.717582, 2.981166, 9.084266], [-3.543904, 4.639018, 8.11099], [1.427022, 7.00296, 8.101871], [-1.419002, 4.059194, 6.94418], [-0.683415, 1.70721, 6.954311], [1.476746, 7.039049, 5.792794], [0.744196, 4.699751, 5.77382]]}, "relaxed_by_dft_angstrom": {"symbols": ["Co", "Co", "Co", "Co", "Co", "Co", "Co", "Co", "Co", "Co", "Co", "Co", "Co", "Co", "Co", "Co", "Co", "Co", "Co", "Pd", "Co", "Co", "Co", "Co", "Co", "Co", "Co", "Co", "Co", "Co", "Co", "Co", "Co", "Co", "Co", "Co", "Co", "Co", "Co", "Co", "Co", "Co", "Co", "Co", "Co", "Co", "Co", "Co", "Co", "Co", "Co", "Co", "Co", "Co", "Co", "Co", "Co", "Co", "Co", "Co", "Co", "Co", "Co", "Co", "Co", "Co", "Co", "Co", "Co", "Co", "Co", "Co", "Co", "Co", "Co", "Co", "Co", "Co", "Co", "Co"], "cell": [[4.280244, 4.716176, 0.0], [-4.280244, 4.716176, 0.0], [0.0, 0.786029, 21.322806]], "positions": [[0.73294, 2.526726, 16.561884], [1.422211, 4.885799, 16.562196], [-1.429131, 6.598017, 17.654694], [-0.696042, 8.957993, 17.65473], [-3.562791, 5.969236, 18.683928], [1.4384, 3.612196, 18.683182], [2.860366, 5.320809, 19.748435], [-0.705563, 7.680607, 19.746842], [0.724068, 4.664374, 20.785233], [-2.845466, 7.028048, 20.786218], [2.867452, 3.235829, 0.520112], [-0.705543, 5.600092, 0.522042], [0.725357, 2.582181, 1.563973], [-2.850291, 4.947918, 1.568327], [-1.424029, 6.633378, 2.605613], [3.561959, 4.314207, 2.605173], [0.724634, 1.292526, 3.672421], [1.407232, 3.678153, 3.651894], [-1.397677, 5.313506, 4.7763], [-0.717126, 7.722237, 4.793358], [3.56657, 5.572192, 15.581315], [-1.411421, 7.929983, 15.583155], [0.695549, 3.802919, 14.430438], [-2.821058, 6.16106, 14.430993], [-1.409918, 7.94114, 13.273766], [-0.714395, 5.582501, 13.27286], [0.736148, 2.529399, 12.303075], [1.42245, 4.887815, 12.303576], [-1.429456, 6.598577, 11.198413], [-0.69218, 8.954033, 11.199521], [0.712286, 1.266498, 10.190642], [1.446543, 3.625936, 10.18673], [-1.409408, 5.331444, 9.091589], [-0.718348, 7.696871, 9.083134], [0.736345, 4.641669, 8.105174], [1.421327, 2.275459, 8.11778], [2.822198, 4.094114, 6.982783], [-0.69885, 6.38106, 6.977282], [1.374967, 2.30502, 5.801154], [-3.497825, 4.72156, 5.816086], [0.73299, 7.242973, 16.562757], [-2.858336, 4.88552, 16.562491], [2.851254, 6.598369, 17.654086], [-0.695683, 4.241461, 17.652818], [0.717362, 5.96815, 18.684096], [1.438001, 8.32991, 18.68468], [-1.420036, 5.31837, 19.74765], [-0.70371, 2.964983, 19.746287], [0.723422, 9.383733, 20.786902], [1.432042, 7.030233, 20.783925], [-1.417504, 3.237392, 0.522028], [-0.705277, 0.89365, 0.51655], [0.728781, 7.301395, 1.568663], [1.434668, 4.955945, 1.553747], [-1.405137, 1.938328, 2.633063], [-0.70443, 4.290711, 2.61775], [0.743683, 5.989858, 3.651985], [-2.798279, 3.665815, 3.67096], [2.885135, 5.417647, 4.777831], [-0.699813, 3.013822, 4.77673], [-0.71383, 5.573009, 15.582285], [-1.411702, 3.213886, 15.583039], [0.696323, 8.518241, 14.431581], [1.45988, 6.160091, 14.431568], [-1.409674, 3.222524, 13.274391], [3.567512, 5.582475, 13.271371], [0.734122, 7.243284, 12.306349], [-2.857003, 4.885046, 12.305445], [2.84919, 6.599066, 11.200136], [-0.691653, 4.238207, 11.202487], [0.709114, 5.984663, 10.184237], [-2.83455, 3.620195, 10.19195], [2.879473, 5.341206, 9.09473], [-0.718142, 2.981619, 9.083663], [-3.535899, 4.629849, 8.114307], [1.423937, 6.994597, 8.103062], [-1.412037, 4.052247, 6.945295], [-0.689186, 1.712319, 6.961369], [1.478607, 7.047644, 5.786841], [0.756947, 4.700771, 5.779897]]}}, {"cell": "clean (10-13) twin boundary", "dft_version": "0.2.0", "k_mesh": [5, 4, 2], "energy_eV": -492624.10364061885, "stress_GPa": [[1.2645, -0.041, 0.0491], [-0.041, -0.2056, 0.6245], [0.0491, 0.6245, -1.3736]], "total_site_moment_bohr_magnetons": 182.85, "start_made_by": "relaxation in the learned potential PET-OMat", "start_angstrom": {"symbols": ["Co", "Co", "Co", "Co", "Co", "Co", "Co", "Co", "Co", "Co", "Co", "Co", "Co", "Co", "Co", "Co", "Co", "Co", "Co", "Co", "Co", "Co", "Co", "Co", "Co", "Co", "Co", "Co", "Co", "Co", "Co", "Co", "Co", "Co", "Co", "Co", "Co", "Co", "Co", "Co", "Co", "Co", "Co", "Co", "Co", "Co", "Co", "Co", "Co", "Co", "Co", "Co", "Co", "Co", "Co", "Co", "Co", "Co", "Co", "Co", "Co", "Co", "Co", "Co", "Co", "Co", "Co", "Co", "Co", "Co", "Co", "Co", "Co", "Co", "Co", "Co", "Co", "Co", "Co", "Co", "Co", "Co", "Co", "Co", "Co", "Co", "Co", "Co", "Co", "Co", "Co", "Co", "Co", "Co", "Co", "Co"], "cell": [[7.4136, -0.0, -0.0], [-1.2356, 7.573413, -0.0], [-1.215007, 3.408036, 18.323157]], "positions": [[-0.071308, 6.622977, 14.481164], [2.400143, 10.134631, 14.23582], [1.165683, 8.470798, 15.61734], [-0.070311, 4.372035, 15.399248], [2.402095, 10.296046, 16.721732], [1.16606, 6.199172, 16.549107], [-0.068477, 4.54036, 17.865821], [-0.068237, 8.03134, 17.679883], [2.383431, 2.960263, 0.669732], [2.383671, 6.451243, 0.483794], [1.149134, 4.792431, 1.800508], [-0.086902, 0.695556, 1.627882], [2.385504, 6.619567, 2.950367], [1.149511, 2.520805, 2.732275], [-0.084949, 0.856972, 4.113794], [2.386501, 4.368625, 3.86845], [3.635179, 8.303129, 13.210129], [1.162331, 4.779273, 13.293184], [-0.075213, 2.949952, 12.064503], [-0.074289, 6.498415, 12.054003], [1.15883, 4.775444, 10.830948], [1.159183, 8.288173, 10.879035], [2.392717, 6.615387, 9.615849], [1.15929, 2.550564, 9.904503], [1.155904, 8.441039, 8.445111], [-0.077523, 4.376215, 8.733765], [1.156011, 2.70343, 7.470579], [1.156364, 6.216159, 7.518666], [2.389483, 4.493188, 6.295611], [2.390407, 8.041651, 6.285111], [1.152863, 6.21233, 5.05643], [1.151215, 2.688474, 5.139485], [2.399892, 6.622977, 14.481164], [4.871343, 10.134631, 14.23582], [3.636883, 8.470798, 15.61734], [2.400889, 4.372035, 15.399248], [4.873295, 10.296046, 16.721732], [3.63726, 6.199172, 16.549107], [2.402723, 4.54036, 17.865821], [2.402963, 8.03134, 17.679883], [4.854631, 2.960263, 0.669732], [4.854871, 6.451243, 0.483794], [3.620334, 4.792431, 1.800508], [2.384298, 0.695556, 1.627882], [4.856704, 6.619567, 2.950367], [3.620711, 2.520805, 2.732275], [2.386251, 0.856972, 4.113794], [4.857701, 4.368625, 3.86845], [-1.307221, 8.303129, 13.210129], [3.633531, 4.779273, 13.293184], [2.395987, 2.949952, 12.064503], [2.396911, 6.498415, 12.054003], [3.63003, 4.775444, 10.830948], [3.630383, 8.288173, 10.879035], [4.863917, 6.615387, 9.615849], [3.63049, 2.550564, 9.904503], [3.627104, 8.441039, 8.445111], [2.393677, 4.376215, 8.733765], [3.627211, 2.70343, 7.470579], [3.627564, 6.216159, 7.518666], [4.860683, 4.493188, 6.295611], [4.861607, 8.041651, 6.285111], [3.624063, 6.21233, 5.05643], [3.622415, 2.688474, 5.139485], [4.871092, 6.622977, 14.481164], [-0.071057, 10.134631, 14.23582], [-1.305517, 8.470798, 15.61734], [4.872089, 4.372035, 15.399248], [-0.069105, 10.296046, 16.721732], [-1.30514, 6.199172, 16.549107], [4.873923, 4.54036, 17.865821], [4.874163, 8.03134, 17.679883], [-0.087769, 2.960263, 0.669732], [-0.087529, 6.451243, 0.483794], [6.091534, 4.792431, 1.800508], [4.855498, 0.695556, 1.627882], [-0.085696, 6.619567, 2.950367], [6.091911, 2.520805, 2.732275], [4.857451, 0.856972, 4.113794], [-0.084699, 4.368625, 3.86845], [1.163979, 8.303129, 13.210129], [6.104731, 4.779273, 13.293184], [4.867187, 2.949952, 12.064503], [4.868111, 6.498415, 12.054003], [6.10123, 4.775444, 10.830948], [-1.312017, 8.288173, 10.879035], [-0.078483, 6.615387, 9.615849], [6.10169, 2.550564, 9.904503], [-1.315296, 8.441039, 8.445111], [4.864877, 4.376215, 8.733765], [6.098411, 2.70343, 7.470579], [6.098764, 6.216159, 7.518666], [-0.081717, 4.493188, 6.295611], [-0.080793, 8.041651, 6.285111], [6.095263, 6.21233, 5.05643], [6.093615, 2.688474, 5.139485]]}, "relaxed_by_dft_angstrom": {"symbols": ["Co", "Co", "Co", "Co", "Co", "Co", "Co", "Co", "Co", "Co", "Co", "Co", "Co", "Co", "Co", "Co", "Co", "Co", "Co", "Co", "Co", "Co", "Co", "Co", "Co", "Co", "Co", "Co", "Co", "Co", "Co", "Co", "Co", "Co", "Co", "Co", "Co", "Co", "Co", "Co", "Co", "Co", "Co", "Co", "Co", "Co", "Co", "Co", "Co", "Co", "Co", "Co", "Co", "Co", "Co", "Co", "Co", "Co", "Co", "Co", "Co", "Co", "Co", "Co", "Co", "Co", "Co", "Co", "Co", "Co", "Co", "Co", "Co", "Co", "Co", "Co", "Co", "Co", "Co", "Co", "Co", "Co", "Co", "Co", "Co", "Co", "Co", "Co", "Co", "Co", "Co", "Co", "Co", "Co", "Co", "Co"], "cell": [[7.4136, 0.0, 0.0], [-1.2356, 7.573413, 0.0], [-1.215007, 3.408036, 18.323157]], "positions": [[-0.06932, 6.64885, 14.47396], [2.400984, 10.188951, 14.239893], [1.166637, 8.493924, 15.610114], [-0.069882, 4.396785, 15.414468], [2.402877, 10.306472, 16.720107], [1.166482, 6.215333, 16.553379], [-0.067511, 4.54457, 17.866509], [-0.068581, 8.035026, 17.674411], [2.383775, 2.956576, 0.675203], [2.382705, 6.447033, 0.483105], [1.148712, 4.776269, 1.796236], [-0.087683, 0.68513, 1.629508], [2.385076, 6.594818, 2.935146], [1.148557, 2.497679, 2.739501], [-0.08579, 0.802652, 4.109722], [2.384514, 4.342753, 3.875654], [3.637808, 8.35349, 13.205769], [1.164238, 4.825351, 13.292336], [-0.073833, 2.960245, 12.063854], [-0.073758, 6.544958, 12.053278], [1.159217, 4.806254, 10.841246], [1.15712, 8.32475, 10.874947], [2.392562, 6.612077, 9.636264], [1.158405, 2.586865, 9.895426], [1.156789, 8.404738, 8.454189], [-0.077368, 4.379525, 8.713351], [1.158074, 2.666853, 7.474667], [1.155977, 6.185349, 7.508368], [2.388952, 4.446644, 6.296336], [2.389027, 8.031358, 6.285761], [1.150956, 6.166251, 5.057279], [1.148586, 2.638112, 5.143846], [2.40188, 6.64885, 14.47396], [4.872184, 10.188951, 14.239893], [3.637837, 8.493924, 15.610114], [2.401318, 4.396785, 15.414468], [4.874077, 10.306472, 16.720107], [3.637682, 6.215333, 16.553379], [2.403689, 4.54457, 17.866509], [2.402619, 8.035026, 17.674411], [4.854975, 2.956576, 0.675203], [4.853905, 6.447033, 0.483105], [3.619912, 4.776269, 1.796236], [2.383517, 0.68513, 1.629508], [4.856276, 6.594818, 2.935146], [3.619757, 2.497679, 2.739501], [2.38541, 0.802652, 4.109722], [4.855714, 4.342753, 3.875654], [-1.304592, 8.35349, 13.205769], [3.635438, 4.825351, 13.292336], [2.397367, 2.960245, 12.063854], [2.397442, 6.544958, 12.053278], [3.630417, 4.806254, 10.841246], [3.62832, 8.32475, 10.874947], [4.863762, 6.612077, 9.636264], [3.629605, 2.586865, 9.895426], [3.627989, 8.404738, 8.454189], [2.393832, 4.379525, 8.713351], [3.629274, 2.666853, 7.474667], [3.627177, 6.185349, 7.508368], [4.860152, 4.446644, 6.296336], [4.860227, 8.031358, 6.285761], [3.622156, 6.166251, 5.057279], [3.619786, 2.638112, 5.143846], [4.87308, 6.64885, 14.47396], [-0.070216, 10.188951, 14.239893], [-1.304563, 8.493924, 15.610114], [4.872518, 4.396785, 15.414468], [-0.068323, 10.306472, 16.720107], [-1.304718, 6.215333, 16.553379], [4.874889, 4.54457, 17.866509], [4.873819, 8.035026, 17.674411], [-0.087425, 2.956576, 0.675203], [-0.088495, 6.447033, 0.483105], [6.091112, 4.776269, 1.796236], [4.854717, 0.68513, 1.629508], [-0.086124, 6.594818, 2.935146], [6.090957, 2.497679, 2.739501], [4.85661, 0.802652, 4.109722], [-0.086686, 4.342753, 3.875654], [1.166608, 8.35349, 13.205769], [6.106638, 4.825351, 13.292336], [4.868567, 2.960245, 12.063854], [4.868642, 6.544958, 12.053278], [6.101617, 4.806254, 10.841246], [-1.31408, 8.32475, 10.874947], [-0.078638, 6.612077, 9.636264], [6.100805, 2.586865, 9.895426], [-1.314411, 8.404738, 8.454189], [4.865032, 4.379525, 8.713351], [6.100474, 2.666853, 7.474667], [6.098377, 6.185349, 7.508368], [-0.082248, 4.446644, 6.296336], [-0.082173, 8.031358, 6.285761], [6.093356, 6.166251, 5.057279], [6.090986, 2.638112, 5.143846]]}}, {"cell": "(10-13) twin boundary with one Pd", "site": "in place of one Co, 0.0 Å from site 4, with like sites only 2.47 Å apart, 12 neighbours at 2.53–2.59 Å and the next at 3.48, +0.3 µB", "energy_from_the_grain_eV": -0.301, "dft_version": "0.2.0", "k_mesh": [5, 4, 2], "energy_eV": -494478.2887195361, "stress_GPa": [[0.0855, -0.0576, 0.0236], [-0.0576, -0.9739, 0.6668], [0.0236, 0.6668, -2.6296]], "total_site_moment_bohr_magnetons": 181.25, "start_made_by": "relaxation in the learned potential PET-OMat", "start_angstrom": {"symbols": ["Co", "Co", "Co", "Co", "Co", "Co", "Co", "Co", "Co", "Co", "Co", "Co", "Co", "Co", "Co", "Co", "Co", "Co", "Co", "Co", "Co", "Co", "Co", "Co", "Co", "Co", "Co", "Co", "Co", "Pd", "Co", "Co", "Co", "Co", "Co", "Co", "Co", "Co", "Co", "Co", "Co", "Co", "Co", "Co", "Co", "Co", "Co", "Co", "Co", "Co", "Co", "Co", "Co", "Co", "Co", "Co", "Co", "Co", "Co", "Co", "Co", "Co", "Co", "Co", "Co", "Co", "Co", "Co", "Co", "Co", "Co", "Co", "Co", "Co", "Co", "Co", "Co", "Co", "Co", "Co", "Co", "Co", "Co", "Co", "Co", "Co", "Co", "Co", "Co", "Co", "Co", "Co", "Co", "Co", "Co", "Co"], "cell": [[7.4136, 0.0, 0.0], [-1.2356, 7.573413, 0.0], [-1.215007, 3.408036, 18.323157]], "positions": [[-0.065821, 6.653932, 14.482358], [2.40403, 10.193877, 14.248895], [1.168933, 8.498914, 15.617577], [-0.067356, 4.40131, 15.419953], [2.404447, 10.311359, 16.723071], [1.168926, 6.219586, 16.555831], [-0.066493, 4.548578, 17.86466], [-0.067218, 8.039197, 17.674325], [2.382816, 2.96129, 0.67093], [2.383323, 6.450682, 0.479977], [1.14793, 4.781278, 1.790205], [-0.085996, 0.689164, 1.624253], [2.385082, 6.598532, 2.928563], [1.146163, 2.504206, 2.733873], [-0.085315, 0.800312, 4.100826], [2.376995, 4.35123, 3.867814], [3.643308, 8.357151, 13.223229], [1.166383, 4.830019, 13.303172], [-0.0723, 2.963631, 12.078057], [-0.072552, 6.548582, 12.067148], [1.159716, 4.812061, 10.856246], [1.153848, 8.329014, 10.897686], [2.392393, 6.618364, 9.65179], [1.15512, 2.592738, 9.910371], [1.138622, 8.423441, 8.513922], [-0.07763, 4.373813, 8.726296], [1.161806, 2.666918, 7.480105], [1.131373, 6.170386, 7.537102], [2.385172, 4.459358, 6.301081], [2.389043, 8.066863, 6.290753], [1.125909, 6.150164, 5.037597], [1.148839, 2.635969, 5.147779], [2.40559, 6.652792, 14.483246], [4.875432, 10.193231, 14.248413], [3.639653, 8.498766, 15.617625], [2.403648, 4.400974, 15.419398], [4.875972, 10.310692, 16.721605], [3.640593, 6.219348, 16.555838], [2.405057, 4.550252, 17.863313], [2.404415, 8.038387, 17.675498], [4.857404, 2.960983, 0.670381], [4.85614, 6.449969, 0.478935], [3.619642, 4.783519, 1.791434], [2.383438, 0.687168, 1.619302], [4.85905, 6.596236, 2.923624], [3.620235, 2.507856, 2.722331], [2.368821, 0.817845, 4.061154], [4.863011, 4.34707, 3.865885], [-1.299182, 8.358242, 13.214186], [3.637949, 4.829949, 13.302667], [2.397598, 2.966179, 12.077178], [2.398336, 6.548947, 12.066697], [3.63089, 4.815134, 10.854985], [3.625436, 8.329573, 10.898974], [4.865504, 6.614038, 9.656213], [3.629109, 2.596624, 9.919618], [3.646333, 8.423703, 8.513119], [2.388309, 4.387907, 8.730385], [3.628635, 2.718419, 7.515824], [3.65019, 6.16857, 7.537991], [4.864205, 4.443518, 6.30084], [4.913864, 8.01874, 6.29046], [3.645089, 6.14816, 5.036254], [3.615153, 2.696529, 5.10677], [4.877319, 6.653799, 14.482687], [-0.067283, 10.193387, 14.248357], [-1.302245, 8.49903, 15.614495], [4.874907, 4.401283, 15.419772], [-0.066658, 10.311135, 16.722318], [-1.301811, 6.219823, 16.555514], [4.877661, 4.548524, 17.864726], [4.87632, 8.038387, 17.673396], [-0.086139, 2.959907, 0.670329], [-0.08809, 6.450498, 0.479036], [6.092571, 4.777777, 1.788329], [4.85628, 0.687442, 1.618092], [-0.088605, 6.591601, 2.92506], [6.095205, 2.500144, 2.732203], [4.871467, 0.817891, 4.060178], [-0.088634, 4.336484, 3.872187], [1.172374, 8.357627, 13.222553], [6.109318, 4.829728, 13.303847], [4.869958, 2.965319, 12.077797], [4.870715, 6.548836, 12.067325], [6.103174, 4.808407, 10.858438], [-1.315415, 8.327443, 10.886991], [-0.08109, 6.609023, 9.655471], [6.10427, 2.588398, 9.911723], [-1.312701, 8.40225, 8.469985], [4.873721, 4.382579, 8.731796], [6.102052, 2.663186, 7.481089], [6.099802, 6.171911, 7.524709], [-0.083477, 4.439241, 6.300144], [-0.13647, 8.023157, 6.289014], [6.094201, 6.153571, 5.050537], [6.087023, 2.631947, 5.14659]]}, "relaxed_by_dft_angstrom": {"symbols": ["Co", "Co", "Co", "Co", "Co", "Co", "Co", "Co", "Co", "Co", "Co", "Co", "Co", "Co", "Co", "Co", "Co", "Co", "Co", "Co", "Co", "Co", "Co", "Co", "Co", "Co", "Co", "Co", "Co", "Pd", "Co", "Co", "Co", "Co", "Co", "Co", "Co", "Co", "Co", "Co", "Co", "Co", "Co", "Co", "Co", "Co", "Co", "Co", "Co", "Co", "Co", "Co", "Co", "Co", "Co", "Co", "Co", "Co", "Co", "Co", "Co", "Co", "Co", "Co", "Co", "Co", "Co", "Co", "Co", "Co", "Co", "Co", "Co", "Co", "Co", "Co", "Co", "Co", "Co", "Co", "Co", "Co", "Co", "Co", "Co", "Co", "Co", "Co", "Co", "Co", "Co", "Co", "Co", "Co", "Co", "Co"], "cell": [[7.4136, 0.0, 0.0], [-1.2356, 7.573413, 0.0], [-1.215007, 3.408036, 18.323157]], "positions": [[-0.065911, 6.648764, 14.480943], [2.404051, 10.189081, 14.253699], [1.169173, 8.497934, 15.612898], [-0.06798, 4.397837, 15.42414], [2.404961, 10.311033, 16.717383], [1.168568, 6.215588, 16.559714], [-0.066098, 4.550499, 17.859192], [-0.067992, 8.035935, 17.676428], [2.381902, 2.965966, 0.666222], [2.38345, 6.448581, 0.478136], [1.149239, 4.785075, 1.78317], [-0.085571, 0.687908, 1.629269], [2.386452, 6.607514, 2.910669], [1.150254, 2.505488, 2.737541], [-0.084342, 0.817333, 4.088991], [2.376869, 4.354689, 3.869372], [3.642564, 8.346599, 13.228247], [1.16641, 4.818263, 13.29827], [-0.072073, 2.951213, 12.075856], [-0.073385, 6.540589, 12.068785], [1.160018, 4.802242, 10.864352], [1.151382, 8.320039, 10.895856], [2.392169, 6.623539, 9.66604], [1.157226, 2.590235, 9.904998], [1.134077, 8.42452, 8.509482], [-0.081609, 4.371421, 8.728542], [1.158905, 2.678764, 7.482649], [1.126073, 6.183179, 7.528445], [2.379103, 4.472469, 6.301073], [2.388505, 8.051046, 6.291084], [1.124284, 6.165216, 5.044534], [1.148272, 2.650715, 5.144122], [2.40566, 6.64514, 14.482573], [4.875163, 10.187961, 14.251913], [3.639352, 8.498212, 15.611736], [2.403242, 4.395777, 15.426918], [4.876957, 10.310805, 16.717783], [3.639813, 6.215502, 16.559958], [2.405502, 4.551602, 17.8623], [2.405233, 8.030727, 17.683043], [4.859366, 2.964748, 0.666053], [4.855923, 6.448951, 0.48096], [3.619926, 4.785362, 1.788611], [2.383588, 0.683377, 1.629808], [4.860216, 6.598605, 2.917882], [3.619756, 2.508703, 2.720769], [2.366455, 0.820392, 4.06961], [4.867382, 4.342334, 3.863717], [-1.299329, 8.348553, 13.218984], [3.639063, 4.817347, 13.295521], [2.397384, 2.954552, 12.076944], [2.397311, 6.538642, 12.073255], [3.629163, 4.805446, 10.861301], [3.622872, 8.318578, 10.894964], [4.864716, 6.60886, 9.657778], [3.625798, 2.595707, 9.920239], [3.652098, 8.422535, 8.50613], [2.387699, 4.392289, 8.727979], [3.629228, 2.732597, 7.515113], [3.655065, 6.179444, 7.526909], [4.873799, 4.461786, 6.299572], [4.914033, 8.027861, 6.288836], [3.648671, 6.160552, 5.045176], [3.619017, 2.719251, 5.100905], [4.876621, 6.647698, 14.481526], [-0.067062, 10.187234, 14.2519], [-1.302498, 8.497741, 15.608974], [4.874479, 4.397065, 15.425685], [-0.066791, 10.311496, 16.716579], [-1.302469, 6.21521, 16.562112], [4.877499, 4.54974, 17.859801], [4.87642, 8.036623, 17.675649], [-0.086175, 2.96198, 0.666831], [-0.087266, 6.449961, 0.481516], [6.093418, 4.783317, 1.77826], [4.855684, 0.68139, 1.629477], [-0.088529, 6.593107, 2.9213], [6.092984, 2.501051, 2.736485], [4.875161, 0.818765, 4.069663], [-0.090291, 4.334129, 3.868086], [1.17351, 8.347696, 13.228244], [6.109702, 4.819912, 13.298221], [4.871813, 2.952953, 12.078823], [4.87033, 6.541552, 12.069362], [6.101708, 4.798894, 10.867759], [-1.316866, 8.320152, 10.883676], [-0.082425, 6.603085, 9.65573], [6.098891, 2.585393, 9.907368], [-1.311989, 8.415926, 8.479657], [4.873863, 4.3767, 8.732808], [6.104999, 2.670655, 7.481496], [6.09787, 6.185722, 7.523372], [-0.084533, 4.457859, 6.297939], [-0.137552, 8.034291, 6.290655], [6.093694, 6.170718, 5.052139], [6.091466, 2.641486, 5.145842]]}}, {"cell": "(10-13) twin boundary with one Pd", "site": "in place of one Co, 0.0 Å from site 7, with like sites only 2.45 Å apart, 12 neighbours at 2.47–2.60 Å and the next at 3.42, +0.3 µB", "energy_from_the_grain_eV": -0.074, "dft_version": "0.2.0", "k_mesh": [5, 4, 2], "energy_eV": -494478.0648011481, "stress_GPa": [[0.0798, -0.0477, 0.0145], [-0.0477, -1.2643, 0.6368], [0.0145, 0.6368, -2.5044]], "total_site_moment_bohr_magnetons": 181.35, "start_made_by": "relaxation in the learned potential PET-OMat", "start_angstrom": {"symbols": ["Co", "Co", "Co", "Co", "Co", "Co", "Co", "Co", "Co", "Co", "Co", "Co", "Co", "Co", "Co", "Co", "Co", "Pd", "Co", "Co", "Co", "Co", "Co", "Co", "Co", "Co", "Co", "Co", "Co", "Co", "Co", "Co", "Co", "Co", "Co", "Co", "Co", "Co", "Co", "Co", "Co", "Co", "Co", "Co", "Co", "Co", "Co", "Co", "Co", "Co", "Co", "Co", "Co", "Co", "Co", "Co", "Co", "Co", "Co", "Co", "Co", "Co", "Co", "Co", "Co", "Co", "Co", "Co", "Co", "Co", "Co", "Co", "Co", "Co", "Co", "Co", "Co", "Co", "Co", "Co", "Co", "Co", "Co", "Co", "Co", "Co", "Co", "Co", "Co", "Co", "Co", "Co", "Co", "Co", "Co", "Co"], "cell": [[7.4136, 0.0, 0.0], [-1.2356, 7.573413, 0.0], [-1.215007, 3.408036, 18.323157]], "positions": [[-0.089894, 6.677418, 14.501351], [2.403939, 10.194818, 14.245964], [1.175547, 8.493638, 15.628621], [-0.087086, 4.390574, 15.471823], [2.408011, 10.30582, 16.738148], [1.169639, 6.219375, 16.566088], [-0.06627, 4.550061, 17.886966], [-0.066338, 8.035098, 17.688358], [2.385061, 2.960538, 0.686582], [2.385513, 6.449413, 0.49842], [1.148717, 4.779872, 1.805226], [-0.087554, 0.688552, 1.641206], [2.385243, 6.597843, 2.942905], [1.14946, 2.500701, 2.745223], [-0.0865, 0.80581, 4.11438], [2.383553, 4.346112, 3.87936], [3.646122, 8.367364, 13.212888], [1.166872, 4.812586, 13.291846], [-0.092126, 2.915536, 12.030591], [-0.097995, 6.587585, 12.027552], [1.160107, 4.814597, 10.77951], [1.15454, 8.327875, 10.86514], [2.396108, 6.622404, 9.623866], [1.158665, 2.588109, 9.875134], [1.158663, 8.410148, 8.447356], [-0.080763, 4.385997, 8.701918], [1.160025, 2.672082, 7.46763], [1.156486, 6.189714, 7.503358], [2.388703, 4.451022, 6.29304], [2.38903, 8.034643, 6.284845], [1.150704, 6.170189, 5.058768], [1.145337, 2.641321, 5.142977], [2.431002, 6.675996, 14.499475], [4.875274, 10.200894, 14.248379], [3.642253, 8.506395, 15.62371], [2.424001, 4.389698, 15.471305], [4.872654, 10.30969, 16.740931], [3.64326, 6.224484, 16.573524], [2.406778, 4.550179, 17.886165], [2.405651, 8.036415, 17.690969], [4.856424, 2.960673, 0.689397], [4.854526, 6.450738, 0.499043], [3.620205, 4.779083, 1.806469], [2.384833, 0.686888, 1.642213], [4.856169, 6.597639, 2.943204], [3.620049, 2.500529, 2.746736], [2.384784, 0.806122, 4.114262], [4.85454, 4.345717, 3.881412], [-1.306121, 8.356011, 13.210656], [3.684401, 4.836364, 13.302723], [2.415602, 2.909237, 12.032881], [2.427086, 6.586479, 12.027264], [3.630993, 4.810436, 10.843094], [3.630086, 8.340353, 10.869289], [4.861694, 6.615498, 9.632672], [3.631659, 2.594322, 9.886106], [3.630107, 8.409761, 8.44948], [2.399971, 4.386737, 8.7024], [3.632939, 2.670525, 7.471179], [3.628664, 6.190985, 7.503664], [4.859541, 4.45021, 6.296823], [4.859524, 8.035554, 6.284342], [3.621996, 6.169359, 5.059073], [3.616195, 2.641024, 5.145792], [4.874826, 6.661557, 14.489069], [-0.065765, 10.125214, 14.297704], [-1.310965, 8.497103, 15.629807], [4.87428, 4.401301, 15.436641], [-0.066396, 10.302518, 16.750659], [-1.305145, 6.220411, 16.573973], [4.875989, 4.547669, 17.882964], [4.874314, 8.039927, 17.693284], [-0.087607, 2.961326, 0.688774], [-0.088892, 6.449805, 0.499496], [6.090609, 4.779732, 1.80759], [4.856237, 0.688414, 1.641579], [-0.086196, 6.598122, 2.943042], [6.09156, 2.501022, 2.747467], [4.855771, 0.805891, 4.114511], [-0.0874, 4.346282, 3.87935], [1.17607, 8.342891, 13.213986], [6.062551, 4.840253, 13.302598], [4.870201, 2.964426, 12.062994], [4.868274, 6.565158, 12.048802], [6.102082, 4.814131, 10.84234], [-1.3194, 8.330724, 10.862833], [-0.080988, 6.61965, 9.620766], [6.098596, 2.600093, 9.88358], [-1.315765, 8.410438, 8.447662], [4.866105, 4.387041, 8.711101], [6.101132, 2.671053, 7.469893], [6.097108, 6.190647, 7.503819], [-0.082872, 4.4512, 6.292817], [-0.082635, 8.035158, 6.285028], [6.092635, 6.169603, 5.059266], [6.088179, 2.641405, 5.145209]]}, "relaxed_by_dft_angstrom": {"symbols": ["Co", "Co", "Co", "Co", "Co", "Co", "Co", "Co", "Co", "Co", "Co", "Co", "Co", "Co", "Co", "Co", "Co", "Pd", "Co", "Co", "Co", "Co", "Co", "Co", "Co", "Co", "Co", "Co", "Co", "Co", "Co", "Co", "Co", "Co", "Co", "Co", "Co", "Co", "Co", "Co", "Co", "Co", "Co", "Co", "Co", "Co", "Co", "Co", "Co", "Co", "Co", "Co", "Co", "Co", "Co", "Co", "Co", "Co", "Co", "Co", "Co", "Co", "Co", "Co", "Co", "Co", "Co", "Co", "Co", "Co", "Co", "Co", "Co", "Co", "Co", "Co", "Co", "Co", "Co", "Co", "Co", "Co", "Co", "Co", "Co", "Co", "Co", "Co", "Co", "Co", "Co", "Co", "Co", "Co", "Co", "Co"], "cell": [[7.4136, 0.0, 0.0], [-1.2356, 7.573413, 0.0], [-1.215007, 3.408036, 18.323157]], "positions": [[-0.096108, 6.679104, 14.5044], [2.405151, 10.190378, 14.246259], [1.176947, 8.495579, 15.626236], [-0.083722, 4.390929, 15.462958], [2.40565, 10.309211, 16.729429], [1.168762, 6.217382, 16.575024], [-0.064789, 4.555763, 17.883166], [-0.066248, 8.036458, 17.688119], [2.385405, 2.964956, 0.688521], [2.386809, 6.451166, 0.500001], [1.148912, 4.78694, 1.799002], [-0.087518, 0.690171, 1.645697], [2.38489, 6.601908, 2.940953], [1.149751, 2.504453, 2.747931], [-0.086412, 0.810997, 4.114057], [2.383131, 4.35173, 3.87975], [3.645181, 8.359287, 13.213092], [1.166746, 4.793086, 13.291545], [-0.099115, 2.906585, 12.036187], [-0.093873, 6.565794, 12.0353], [1.160086, 4.806279, 10.782023], [1.152599, 8.313589, 10.855886], [2.399821, 6.620101, 9.619173], [1.158967, 2.5856, 9.883961], [1.159513, 8.41197, 8.447338], [-0.079619, 4.38789, 8.70418], [1.162055, 2.676567, 7.470968], [1.15718, 6.195037, 7.503716], [2.390305, 4.456519, 6.292076], [2.387783, 8.0415, 6.285213], [1.150087, 6.178268, 5.062288], [1.145243, 2.649631, 5.141762], [2.435957, 6.673012, 14.504704], [4.873127, 10.19652, 14.24486], [3.643094, 8.510629, 15.624342], [2.419808, 4.388891, 15.464125], [4.873897, 10.314565, 16.732214], [3.643528, 6.225172, 16.576746], [2.40527, 4.553703, 17.882929], [2.405471, 8.037073, 17.694922], [4.85663, 2.961797, 0.68967], [4.854573, 6.453322, 0.501511], [3.62083, 4.78238, 1.805758], [2.384486, 0.689019, 1.644357], [4.856628, 6.602572, 2.938483], [3.620277, 2.504836, 2.748032], [2.384778, 0.811528, 4.113727], [4.854788, 4.351476, 3.881376], [-1.309571, 8.341313, 13.206096], [3.687921, 4.832734, 13.304285], [2.423973, 2.898572, 12.041342], [2.422852, 6.568052, 12.034961], [3.632141, 4.80003, 10.846726], [3.634592, 8.338853, 10.866625], [4.86097, 6.606734, 9.634432], [3.62768, 2.590026, 9.886747], [3.631225, 8.410077, 8.449125], [2.399199, 4.388842, 8.706381], [3.635522, 2.67367, 7.471062], [3.629414, 6.199545, 7.500501], [4.860063, 4.455597, 6.295929], [4.860097, 8.04102, 6.284056], [3.62138, 6.177736, 5.061675], [3.616361, 2.649196, 5.143139], [4.874817, 6.66721, 14.494193], [-0.065486, 10.108831, 14.289981], [-1.313258, 8.504277, 15.628044], [4.873913, 4.40104, 15.441586], [-0.065609, 10.302471, 16.751794], [-1.306262, 6.219062, 16.57931], [4.87534, 4.550249, 17.881791], [4.874095, 8.040686, 17.696771], [-0.088141, 2.963806, 0.688487], [-0.090415, 6.452312, 0.501096], [6.091093, 4.782307, 1.805776], [4.855697, 0.689566, 1.646579], [-0.085406, 6.602485, 2.941088], [6.091321, 2.504814, 2.748532], [4.855808, 0.810594, 4.114627], [-0.086946, 4.352035, 3.879501], [1.177474, 8.324206, 13.214231], [6.058672, 4.836845, 13.303123], [4.869753, 2.957973, 12.057549], [4.86741, 6.554341, 12.050371], [6.099535, 4.802507, 10.844878], [-1.323065, 8.319647, 10.852242], [-0.083077, 6.615951, 9.614589], [6.099134, 2.597043, 9.882973], [-1.312973, 8.411636, 8.445433], [4.865363, 4.386879, 8.706252], [6.102744, 2.674012, 7.468772], [6.096788, 6.197989, 7.500871], [-0.083359, 4.456776, 6.291987], [-0.081546, 8.042441, 6.287167], [6.092703, 6.178134, 5.061675], [6.088107, 2.649533, 5.141958]]}}, {"cell": "(10-13) twin boundary with one Pd", "site": "in place of one Co, 0.0 Å from site 9, with like sites only 2.47 Å apart, 12 neighbours at 2.50–2.53 Å and the next at 3.45, +0.3 µB", "energy_from_the_grain_eV": -0.006, "dft_version": "0.2.0", "k_mesh": [5, 4, 2], "energy_eV": -494477.99647775234, "stress_GPa": [[0.163, -0.0551, 0.0175], [-0.0551, -1.3864, 0.4953], [0.0175, 0.4953, -2.4837]], "total_site_moment_bohr_magnetons": 181.34, "start_made_by": "relaxation in the learned potential PET-OMat", "start_angstrom": {"symbols": ["Co", "Co", "Co", "Pd", "Co", "Co", "Co", "Co", "Co", "Co", "Co", "Co", "Co", "Co", "Co", "Co", "Co", "Co", "Co", "Co", "Co", "Co", "Co", "Co", "Co", "Co", "Co", "Co", "Co", "Co", "Co", "Co", "Co", "Co", "Co", "Co", "Co", "Co", "Co", "Co", "Co", "Co", "Co", "Co", "Co", "Co", "Co", "Co", "Co", "Co", "Co", "Co", "Co", "Co", "Co", "Co", "Co", "Co", "Co", "Co", "Co", "Co", "Co", "Co", "Co", "Co", "Co", "Co", "Co", "Co", "Co", "Co", "Co", "Co", "Co", "Co", "Co", "Co", "Co", "Co", "Co", "Co", "Co", "Co", "Co", "Co", "Co", "Co", "Co", "Co", "Co", "Co", "Co", "Co", "Co", "Co"], "cell": [[7.4136, 0.0, 0.0], [-1.2356, 7.573413, 0.0], [-1.215007, 3.408036, 18.323157]], "positions": [[-0.065968, 6.714376, 14.454655], [2.405821, 10.182761, 14.23538], [1.174982, 8.501276, 15.615997], [-0.067714, 4.402311, 15.417477], [2.406293, 10.302985, 16.738953], [1.185145, 6.258413, 16.585225], [-0.066381, 4.553659, 17.929644], [-0.06563, 8.042594, 17.692168], [2.387427, 2.966609, 0.695527], [2.387673, 6.454037, 0.50572], [1.149897, 4.781859, 1.812333], [-0.090888, 0.692426, 1.648865], [2.386097, 6.599271, 2.950245], [1.149379, 2.502351, 2.75265], [-0.086786, 0.807568, 4.121411], [2.383743, 4.347238, 3.88612], [3.638982, 8.339456, 13.20739], [1.188862, 4.83072, 13.244913], [-0.072649, 2.961859, 12.055538], [-0.072432, 6.553585, 12.03934], [1.160198, 4.810567, 10.828766], [1.153548, 8.32758, 10.867011], [2.393099, 6.617042, 9.632249], [1.158328, 2.590048, 9.891151], [1.157929, 8.407484, 8.45164], [-0.076032, 4.381414, 8.708425], [1.160981, 2.669868, 7.476138], [1.156585, 6.188395, 7.509315], [2.388839, 4.450163, 6.300785], [2.389063, 8.034335, 6.290358], [1.150782, 6.169753, 5.064856], [1.145237, 2.642257, 5.150496], [2.405418, 6.642554, 14.477332], [4.841863, 10.162928, 14.216592], [3.636752, 8.488455, 15.616529], [2.447745, 4.387636, 15.416291], [4.850945, 10.275778, 16.767666], [3.639475, 6.223709, 16.565502], [2.40667, 4.551933, 17.87649], [2.407579, 8.045682, 17.693153], [4.855097, 2.961243, 0.688607], [4.85176, 6.457233, 0.507881], [3.621054, 4.781261, 1.812574], [2.388435, 0.692429, 1.648171], [4.855365, 6.599552, 2.951342], [3.621556, 2.503737, 2.752657], [2.385003, 0.807332, 4.120956], [4.854657, 4.347924, 3.887149], [-1.307919, 8.356637, 13.195834], [3.638179, 4.826067, 13.28232], [2.401581, 2.962196, 12.051072], [2.401316, 6.544931, 12.042957], [3.632581, 4.809458, 10.834272], [3.62608, 8.329915, 10.874059], [4.86321, 6.617093, 9.633438], [3.629881, 2.588762, 9.889361], [3.629302, 8.408133, 8.454753], [2.396233, 4.38302, 8.711318], [3.632028, 2.669607, 7.476209], [3.627747, 6.189069, 7.510541], [4.859615, 4.450135, 6.301183], [4.859645, 8.034583, 6.290725], [3.621684, 6.170089, 5.065912], [3.616442, 2.641557, 5.150906], [4.877014, 6.648974, 14.479276], [-0.036592, 10.161235, 14.213165], [-1.305511, 8.512504, 15.612164], [4.830729, 4.392065, 15.416545], [-0.044047, 10.275861, 16.767982], [-1.317405, 6.262437, 16.583917], [4.875959, 4.55416, 17.876373], [4.87192, 8.041043, 17.692149], [-0.088532, 2.966169, 0.697297], [-0.08815, 6.448808, 0.511762], [6.088665, 4.781967, 1.812243], [4.855784, 0.693185, 1.641478], [-0.086241, 6.601068, 2.950027], [6.090085, 2.504054, 2.752486], [4.855822, 0.806819, 4.118993], [-0.087828, 4.347447, 3.884973], [1.184675, 8.351309, 13.194168], [6.085008, 4.830623, 13.245579], [4.866304, 2.957535, 12.053571], [4.868337, 6.550503, 12.047151], [6.10191, 4.810074, 10.830026], [-1.315473, 8.328775, 10.867534], [-0.079033, 6.614889, 9.62972], [6.100966, 2.589526, 9.891744], [-1.31337, 8.407605, 8.451665], [4.866033, 4.383147, 8.711583], [6.102511, 2.669929, 7.476724], [6.098467, 6.188362, 7.509645], [-0.082779, 4.450019, 6.29951], [-0.082398, 8.03424, 6.290103], [6.092951, 6.169994, 5.065342], [6.087563, 2.641754, 5.15088]]}, "relaxed_by_dft_angstrom": {"symbols": ["Co", "Co", "Co", "Pd", "Co", "Co", "Co", "Co", "Co", "Co", "Co", "Co", "Co", "Co", "Co", "Co", "Co", "Co", "Co", "Co", "Co", "Co", "Co", "Co", "Co", "Co", "Co", "Co", "Co", "Co", "Co", "Co", "Co", "Co", "Co", "Co", "Co", "Co", "Co", "Co", "Co", "Co", "Co", "Co", "Co", "Co", "Co", "Co", "Co", "Co", "Co", "Co", "Co", "Co", "Co", "Co", "Co", "Co", "Co", "Co", "Co", "Co", "Co", "Co", "Co", "Co", "Co", "Co", "Co", "Co", "Co", "Co", "Co", "Co", "Co", "Co", "Co", "Co", "Co", "Co", "Co", "Co", "Co", "Co", "Co", "Co", "Co", "Co", "Co", "Co", "Co", "Co", "Co", "Co", "Co", "Co"], "cell": [[7.4136, 0.0, 0.0], [-1.2356, 7.573413, 0.0], [-1.215007, 3.408036, 18.323157]], "positions": [[-0.067585, 6.718155, 14.463883], [2.404859, 10.171229, 14.228229], [1.178712, 8.495005, 15.617576], [-0.067413, 4.405768, 15.40557], [2.406798, 10.304705, 16.735681], [1.181012, 6.261592, 16.592293], [-0.066877, 4.558223, 17.92625], [-0.068494, 8.05471, 17.690907], [2.388643, 2.97265, 0.696358], [2.386302, 6.464116, 0.501285], [1.151219, 4.785975, 1.813224], [-0.090752, 0.700928, 1.644077], [2.385506, 6.605198, 2.949794], [1.14909, 2.510189, 2.752115], [-0.08669, 0.813746, 4.122757], [2.383504, 4.357195, 3.886551], [3.633801, 8.322694, 13.208385], [1.18967, 4.815729, 13.248048], [-0.072026, 2.947274, 12.049105], [-0.073893, 6.548445, 12.040422], [1.157047, 4.797442, 10.834416], [1.152338, 8.317648, 10.865276], [2.39375, 6.609455, 9.634052], [1.158461, 2.583807, 9.889561], [1.159303, 8.406248, 8.452205], [-0.076125, 4.379858, 8.707464], [1.163135, 2.672598, 7.47625], [1.157269, 6.193719, 7.506788], [2.389556, 4.455554, 6.300129], [2.389173, 8.040178, 6.291356], [1.150843, 6.179339, 5.067964], [1.144739, 2.650813, 5.147939], [2.404429, 6.626211, 14.484152], [4.835233, 10.156394, 14.21409], [3.634228, 8.477943, 15.617361], [2.445773, 4.380958, 15.417334], [4.851677, 10.279659, 16.757793], [3.638551, 6.227073, 16.568331], [2.407694, 4.555132, 17.87852], [2.411402, 8.055611, 17.697677], [4.855282, 2.964771, 0.688545], [4.852633, 6.467292, 0.503045], [3.621249, 4.785944, 1.815433], [2.387986, 0.7006, 1.643509], [4.856134, 6.605401, 2.950903], [3.621092, 2.513878, 2.750989], [2.384883, 0.814221, 4.123278], [4.85507, 4.357284, 3.886695], [-1.313411, 8.346731, 13.198196], [3.638359, 4.81281, 13.279012], [2.402432, 2.950835, 12.050887], [2.402261, 6.534828, 12.04537], [3.632848, 4.796406, 10.839394], [3.626049, 8.320282, 10.872616], [4.863776, 6.608668, 9.6338], [3.628667, 2.582673, 9.88758], [3.630802, 8.4077, 8.456587], [2.39606, 4.381595, 8.711337], [3.634119, 2.672258, 7.477282], [3.628023, 6.194992, 7.508154], [4.8601, 4.455804, 6.300472], [4.859577, 8.040976, 6.291144], [3.62133, 6.180242, 5.069341], [3.616545, 2.650454, 5.148567], [4.876561, 6.637674, 14.480331], [-0.030941, 10.151204, 14.210171], [-1.307277, 8.506984, 15.612675], [4.832414, 4.386312, 15.415304], [-0.044295, 10.278844, 16.757396], [-1.31523, 6.264103, 16.590584], [4.874544, 4.556722, 17.877666], [4.869322, 8.054139, 17.691404], [-0.090361, 2.971909, 0.699141], [-0.08842, 6.452317, 0.517091], [6.088229, 4.786861, 1.813957], [4.854854, 0.697738, 1.647906], [-0.085776, 6.608622, 2.949488], [6.090996, 2.511437, 2.752863], [4.855697, 0.814061, 4.119743], [-0.087673, 4.361173, 3.878791], [1.19166, 8.332013, 13.196671], [6.085243, 4.817768, 13.248878], [4.866905, 2.945386, 12.055083], [4.868066, 6.541338, 12.048284], [6.104183, 4.798577, 10.835583], [-1.314031, 8.318014, 10.865424], [-0.07807, 6.608008, 9.628493], [6.099403, 2.583781, 9.891032], [-1.311631, 8.407885, 8.453506], [4.866122, 4.380616, 8.711045], [6.10436, 2.672574, 7.477549], [6.098891, 6.194476, 7.507199], [-0.082126, 4.455396, 6.297668], [-0.082305, 8.039651, 6.288705], [6.091888, 6.179492, 5.068339], [6.087802, 2.650094, 5.148998]]}}, {"cell": "clean Σ7(0001) twist boundary", "dft_version": "0.2.0", "k_mesh": [5, 5, 2], "energy_eV": -431046.17620130535, "stress_GPa": [[-1.3442, -0.006, 0.0108], [-0.006, -1.329, -0.0313], [0.0108, -0.0313, -3.2466]], "total_site_moment_bohr_magnetons": 160.09, "start_made_by": "relaxation in the learned potential PET-OMat", "start_angstrom": {"symbols": ["Co", "Co", "Co", "Co", "Co", "Co", "Co", "Co", "Co", "Co", "Co", "Co", "Co", "Co", "Co", "Co", "Co", "Co", "Co", "Co", "Co", "Co", "Co", "Co", "Co", "Co", "Co", "Co", "Co", "Co", "Co", "Co", "Co", "Co", "Co", "Co", "Co", "Co", "Co", "Co", "Co", "Co", "Co", "Co", "Co", "Co", "Co", "Co", "Co", "Co", "Co", "Co", "Co", "Co", "Co", "Co", "Co", "Co", "Co", "Co", "Co", "Co", "Co", "Co", "Co", "Co", "Co", "Co", "Co", "Co", "Co", "Co", "Co", "Co", "Co", "Co", "Co", "Co", "Co", "Co", "Co", "Co", "Co", "Co"], "cell": [[6.178, 2.140122, 0.0], [1.2356, 6.420366, 0.0], [1.2356, -3.56687, 24.167073]], "positions": [[3.109958, 3.232717, 21.205928], [8.099019, 4.728176, 19.216501], [3.102737, -1.06841, 21.168282], [1.842533, -1.735277, 19.167559], [4.30839, 1.082923, 21.205928], [3.066512, 0.329176, 19.167559], [5.570951, 3.195693, 21.205928], [4.329766, 2.503778, 19.193029], [5.565366, -1.063092, 21.180393], [5.607125, 4.547676, 19.216501], [6.792076, 1.072266, 21.168282], [5.461155, 0.375604, 19.216501], [8.036886, 3.227232, 21.168282], [6.844653, 2.497068, 19.167559], [0.62075, 0.366037, 1.018913], [8.038783, 4.641519, 23.182431], [1.853599, 2.504658, 1.017459], [1.856845, -1.771724, 23.183884], [3.093213, 4.64079, 1.018913], [3.09092, 0.359794, 23.183884], [4.332936, 6.784751, 1.018913], [4.329766, 2.503778, 23.198662], [4.329766, 2.503778, 1.002681], [4.326596, -1.777195, 23.182431], [5.568612, 4.647761, 1.017459], [5.56632, 0.366766, 23.182431], [6.802687, 6.77928, 1.017459], [6.805933, 2.502897, 23.183884], [0.560513, 0.27938, 4.984842], [5.549575, 1.774838, 2.995415], [1.814879, 2.510487, 5.033784], [0.622646, 1.780323, 3.033061], [3.198378, 4.631952, 4.984842], [1.867456, 3.935289, 3.033061], [3.052408, 0.459879, 4.984842], [3.094166, 6.070648, 3.02095], [4.329766, 2.503778, 5.008314], [3.088582, 1.811862, 2.995415], [5.593021, 4.678379, 5.033784], [4.351142, 3.924633, 2.995415], [6.816999, 6.742833, 5.033784], [5.556796, 6.075965, 3.033061], [1.35106, -1.677017, 15.078952], [6.196111, 0.234161, 17.068379], [4.862754, 3.838095, 15.116598], [3.460077, 3.582513, 17.117321], [7.140845, 2.893567, 15.078952], [5.698824, 2.717583, 17.117321], [3.261794, -0.125582, 15.078952], [1.858566, -0.349718, 17.091851], [6.800966, 5.357274, 15.104486], [4.126539, -1.165478, 17.068379], [2.90772, 2.2982, 15.116598], [7.609048, 4.162406, 17.068379], [5.218825, 1.375039, 15.116598], [3.830398, 1.211237, 17.117321], [2.564355, 4.742569, 11.098894], [6.095178, 0.264987, 13.102449], [4.855951, 3.824851, 11.100347], [3.448776, 3.620003, 13.100996], [7.151322, 2.913273, 11.098894], [5.736941, 2.708625, 13.100996], [3.273622, -0.144509, 11.098894], [1.858566, -0.349718, 13.086218], [6.800966, 5.357274, 11.115126], [5.38591, 5.152064, 13.102449], [2.922591, 2.298931, 11.100347], [1.508211, 2.094282, 13.102449], [5.210756, 1.387552, 11.100347], [3.803581, 1.182705, 13.100996], [2.463421, 4.773394, 7.132964], [7.308473, 6.684573, 9.122391], [4.829134, 3.796319, 7.084023], [3.440708, 3.632517, 9.084745], [1.050484, 0.84515, 7.132964], [5.751812, 2.709356, 9.084745], [4.532993, 6.173033, 7.132964], [1.858566, -0.349718, 9.096857], [6.800966, 5.357274, 7.109492], [5.397738, 5.133138, 9.122391], [2.960709, 2.289972, 7.084023], [1.518688, 2.113989, 9.122391], [5.199456, 1.425042, 7.084023], [3.796779, 1.169461, 9.084745]]}, "relaxed_by_dft_angstrom": {"symbols": ["Co", "Co", "Co", "Co", "Co", "Co", "Co", "Co", "Co", "Co", "Co", "Co", "Co", "Co", "Co", "Co", "Co", "Co", "Co", "Co", "Co", "Co", "Co", "Co", "Co", "Co", "Co", "Co", "Co", "Co", "Co", "Co", "Co", "Co", "Co", "Co", "Co", "Co", "Co", "Co", "Co", "Co", "Co", "Co", "Co", "Co", "Co", "Co", "Co", "Co", "Co", "Co", "Co", "Co", "Co", "Co", "Co", "Co", "Co", "Co", "Co", "Co", "Co", "Co", "Co", "Co", "Co", "Co", "Co", "Co", "Co", "Co", "Co", "Co", "Co", "Co", "Co", "Co", "Co", "Co", "Co", "Co", "Co", "Co"], "cell": [[6.178, 2.140122, 0.0], [1.2356, 6.420366, 0.0], [1.2356, -3.56687, 24.167073]], "positions": [[3.113488, 3.237392, 21.178122], [8.104955, 4.732617, 19.207993], [3.109112, -1.064983, 21.14821], [1.845696, -1.74068, 19.164713], [4.302576, 1.083643, 21.178122], [3.06961, 0.334617, 19.164713], [5.573234, 3.190298, 21.178122], [4.329766, 2.503778, 19.206269], [5.565366, -1.063092, 21.175832], [5.608003, 4.540315, 19.207993], [6.791856, 1.065032, 21.14821], [5.454341, 0.378523, 19.207993], [8.030731, 3.231041, 21.14821], [6.838393, 2.497031, 19.164713], [0.619379, 0.366729, 1.002921], [8.040153, 4.640826, 23.198422], [1.853692, 2.502887, 0.995248], [1.855358, -1.77269, 23.206095], [3.093298, 4.639257, 1.002921], [3.0925, 0.358989, 23.206095], [4.334221, 6.785591, 1.002921], [4.329766, 2.503778, 23.218346], [4.329766, 2.503778, 0.982997], [4.325311, -1.778036, 23.198422], [5.567032, 4.648567, 0.995248], [5.566234, 0.368299, 23.198422], [6.804175, 6.780246, 0.995248], [6.805841, 2.504668, 23.206095], [0.554578, 0.274939, 4.99335], [5.546044, 1.770163, 3.023222], [1.821139, 2.510525, 5.03663], [0.628802, 1.776515, 3.053133], [3.205192, 4.629032, 4.99335], [1.867677, 3.942524, 3.053133], [3.051529, 0.467241, 4.99335], [3.094166, 6.070648, 3.025511], [4.329766, 2.503778, 4.995074], [3.086298, 1.817257, 3.023222], [5.589923, 4.672939, 5.03663], [4.356956, 3.923913, 3.023222], [6.813837, 6.748235, 5.03663], [5.55042, 6.072539, 3.053133], [1.356725, -1.678507, 15.106758], [6.203522, 0.234343, 17.076887], [4.869883, 3.839346, 15.13667], [3.459219, 3.588715, 17.120167], [7.136722, 2.889405, 15.106758], [5.704623, 2.715225, 17.120167], [3.260251, -0.119931, 15.106758], [1.858566, -0.349718, 17.078611], [6.800966, 5.357274, 15.109048], [4.122676, -1.15915, 17.076887], [2.903072, 2.303748, 15.13667], [7.6055, 4.155896, 17.076887], [5.216344, 1.368239, 15.13667], [3.825457, 1.207394, 17.120167], [2.563706, 4.741177, 11.114885], [6.095826, 0.266379, 13.086458], [4.854928, 3.8263, 11.122559], [3.44701, 3.619842, 13.078785], [7.15044, 2.914531, 11.114885], [5.737685, 2.710235, 13.078785], [3.275152, -0.144374, 11.114885], [1.858566, -0.349718, 13.066533], [6.800966, 5.357274, 11.13481], [5.384381, 5.15193, 13.086458], [2.921848, 2.29732, 11.122559], [1.509092, 2.093025, 13.086458], [5.212523, 1.387713, 11.122559], [3.804604, 1.181256, 13.078785], [2.45601, 4.773212, 7.124457], [7.302807, 6.686062, 9.094585], [4.834076, 3.800162, 7.081176], [3.443188, 3.639317, 9.064674], [1.054032, 0.851659, 7.124457], [5.756461, 2.703808, 9.064674], [4.536856, 6.166706, 7.124457], [1.858566, -0.349718, 9.092295], [6.800966, 5.357274, 7.122733], [5.399281, 5.127486, 9.094585], [2.95491, 2.292331, 7.081176], [1.52281, 2.118151, 9.094585], [5.200313, 1.418841, 7.081176], [3.78965, 1.168209, 9.064674]]}}, {"cell": "Σ7(0001) twist boundary with one Pd", "site": "in place of one Co, 0.2 Å from site 1, with like sites only 2.26 Å apart, 10 neighbours at 2.36–2.58 Å and the next at 2.85, +0.3 µB", "energy_from_the_grain_eV": 0.027, "dft_version": "0.2.0", "k_mesh": [5, 5, 2], "energy_eV": -432900.0387577252, "stress_GPa": [[-2.4115, -0.0048, 0.328], [-0.0048, -2.4573, 0.4086], [0.328, 0.4086, -4.3745]], "total_site_moment_bohr_magnetons": 158.44, "start_made_by": "relaxation in the learned potential PET-OMat", "start_angstrom": {"symbols": ["Co", "Co", "Co", "Co", "Co", "Co", "Co", "Co", "Co", "Co", "Co", "Co", "Co", "Co", "Co", "Co", "Co", "Co", "Co", "Co", "Co", "Co", "Co", "Co", "Co", "Co", "Co", "Co", "Pd", "Co", "Co", "Co", "Co", "Co", "Co", "Co", "Co", "Co", "Co", "Co", "Co", "Co", "Co", "Co", "Co", "Co", "Co", "Co", "Co", "Co", "Co", "Co", "Co", "Co", "Co", "Co", "Co", "Co", "Co", "Co", "Co", "Co", "Co", "Co", "Co", "Co", "Co", "Co", "Co", "Co", "Co", "Co", "Co", "Co", "Co", "Co", "Co", "Co", "Co", "Co", "Co", "Co", "Co", "Co"], "cell": [[6.178, 2.140122, 0.0], [1.2356, 6.420366, 0.0], [1.2356, -3.56687, 24.167073]], "positions": [[3.151337, 3.277876, 21.171429], [8.138002, 4.766578, 19.197212], [3.151237, -1.027617, 21.145269], [1.889629, -1.714896, 19.158878], [4.340308, 1.123796, 21.174191], [3.096492, 0.358041, 19.172844], [5.610813, 3.230666, 21.171807], [4.3573, 2.537164, 19.207703], [5.608408, -1.018175, 21.169963], [5.66258, 4.580241, 19.212026], [6.837466, 1.107161, 21.142397], [5.497162, 0.435421, 19.214653], [8.070607, 3.274121, 21.144045], [6.870933, 2.536772, 19.16848], [0.667557, 0.415308, 0.982986], [8.083136, 4.685957, 23.187422], [1.901007, 2.554431, 0.978475], [1.899485, -1.728429, 23.195481], [3.145425, 4.688615, 0.985617], [3.135723, 0.403532, 23.193462], [4.382572, 6.834763, 0.983926], [4.372903, 2.548528, 23.206661], [4.37549, 2.551251, 0.967188], [4.369787, -1.733156, 23.185268], [5.61356, 4.695182, 0.975171], [5.609904, 0.412797, 23.184535], [6.852347, 6.829867, 0.97584], [6.849153, 2.549153, 23.19325], [0.639366, 0.356196, 5.078131], [5.582957, 1.814289, 2.987188], [1.897574, 2.615195, 5.012754], [0.678996, 1.847548, 3.016665], [3.27914, 4.66066, 4.985482], [1.925755, 4.001849, 3.024703], [3.195433, 0.509949, 4.973543], [3.162274, 6.117276, 2.989543], [4.321833, 2.542265, 4.986131], [3.128351, 1.865964, 3.001341], [5.600287, 4.752515, 5.026493], [4.405847, 3.965906, 3.005367], [6.848255, 6.751355, 5.013457], [5.60678, 6.116809, 3.015883], [1.321824, -1.713958, 15.122036], [6.170286, 0.180222, 17.0806], [4.834051, 3.795223, 15.152608], [3.423115, 3.55483, 17.125423], [7.101527, 2.853192, 15.119548], [5.684784, 2.673355, 17.135359], [3.225016, -0.15534, 15.120145], [1.82839, -0.377026, 17.085953], [6.761197, 5.31571, 15.123599], [4.070017, -1.205103, 17.080151], [2.864519, 2.265646, 15.150401], [7.572115, 4.123285, 17.095915], [5.184361, 1.329212, 15.149843], [3.80373, 1.182695, 17.122466], [2.51499, 4.685153, 11.142616], [6.055883, 0.224378, 13.109838], [4.808383, 3.791965, 11.146866], [3.40769, 3.578778, 13.101324], [7.10712, 2.870433, 11.148202], [5.695955, 2.669229, 13.096433], [3.236485, -0.18842, 11.142776], [1.818571, -0.392266, 13.084807], [6.750761, 5.317927, 11.162153], [5.343736, 5.109747, 13.110072], [2.890547, 2.252555, 11.15089], [1.469716, 2.053673, 13.104308], [5.170003, 1.336375, 11.150786], [3.76445, 1.140214, 13.101678], [2.42098, 4.704722, 7.115964], [7.255957, 6.645339, 9.100936], [4.808156, 3.758816, 7.074691], [3.401392, 3.589218, 9.070566], [0.988908, 0.795274, 7.35748], [5.677089, 2.65035, 9.127977], [4.445375, 6.115315, 7.11636], [1.821472, -0.423557, 9.159612], [6.762378, 5.30327, 7.119298], [5.357554, 5.085168, 9.095734], [2.900435, 2.229403, 7.096748], [1.485761, 2.098547, 9.158928], [5.137626, 1.357618, 7.083588], [3.737568, 1.109123, 9.080718]]}, "relaxed_by_dft_angstrom": {"symbols": ["Co", "Co", "Co", "Co", "Co", "Co", "Co", "Co", "Co", "Co", "Co", "Co", "Co", "Co", "Co", "Co", "Co", "Co", "Co", "Co", "Co", "Co", "Co", "Co", "Co", "Co", "Co", "Co", "Pd", "Co", "Co", "Co", "Co", "Co", "Co", "Co", "Co", "Co", "Co", "Co", "Co", "Co", "Co", "Co", "Co", "Co", "Co", "Co", "Co", "Co", "Co", "Co", "Co", "Co", "Co", "Co", "Co", "Co", "Co", "Co", "Co", "Co", "Co", "Co", "Co", "Co", "Co", "Co", "Co", "Co", "Co", "Co", "Co", "Co", "Co", "Co", "Co", "Co", "Co", "Co", "Co", "Co", "Co", "Co"], "cell": [[6.178, 2.140122, 0.0], [1.2356, 6.420366, 0.0], [1.2356, -3.56687, 24.167073]], "positions": [[3.146313, 3.278311, 21.181633], [8.137691, 4.767556, 19.195823], [3.149591, -1.02948, 21.152224], [1.886863, -1.714506, 19.148826], [4.339451, 1.12149, 21.185251], [3.096135, 0.355191, 19.17376], [5.605685, 3.231191, 21.182908], [4.354552, 2.540647, 19.207337], [5.606204, -1.01795, 21.176319], [5.6653, 4.578086, 19.215027], [6.836437, 1.107185, 21.14719], [5.491962, 0.435186, 19.211821], [8.069695, 3.27346, 21.150614], [6.87374, 2.53377, 19.175745], [0.670542, 0.423927, 0.977546], [8.087064, 4.690624, 23.183346], [1.903917, 2.558638, 0.992487], [1.903175, -1.722271, 23.185159], [3.144267, 4.701073, 0.995007], [3.13829, 0.40715, 23.191806], [4.384597, 6.841024, 0.997133], [4.374236, 2.554651, 23.196311], [4.381237, 2.561195, 0.981107], [4.37384, -1.728436, 23.182627], [5.622762, 4.702317, 0.987235], [5.612581, 0.419182, 23.182367], [6.853978, 6.84198, 0.99384], [6.852537, 2.553081, 23.191645], [0.661917, 0.388356, 5.137821], [5.604729, 1.842849, 2.992284], [1.908056, 2.645493, 5.018277], [0.681527, 1.860139, 3.027934], [3.302424, 4.707989, 4.959461], [1.935121, 4.008688, 2.998026], [3.213641, 0.542779, 4.974639], [3.15338, 6.147634, 3.004488], [4.3423, 2.572782, 4.975213], [3.138064, 1.881599, 2.983973], [5.625272, 4.77446, 5.014946], [4.401515, 3.988907, 2.980823], [6.869895, 6.780438, 4.981506], [5.613738, 6.133361, 3.008032], [1.320383, -1.711197, 15.114848], [6.171276, 0.179583, 17.07975], [4.834297, 3.794579, 15.153041], [3.426829, 3.554262, 17.12006], [7.099375, 2.855268, 15.112353], [5.685204, 2.67531, 17.146999], [3.225842, -0.156141, 15.115226], [1.824208, -0.372937, 17.088589], [6.7608, 5.316097, 15.123224], [4.068946, -1.199323, 17.086121], [2.864274, 2.264299, 15.147262], [7.571258, 4.124868, 17.095596], [5.18479, 1.3315, 15.146661], [3.805224, 1.183337, 17.124903], [2.503399, 4.668012, 11.141044], [6.053718, 0.220438, 13.119432], [4.802927, 3.788331, 11.133032], [3.408563, 3.573217, 13.113753], [7.10264, 2.859668, 11.138632], [5.689041, 2.663192, 13.094804], [3.22953, -0.189276, 11.138275], [1.815278, -0.400508, 13.085308], [6.73599, 5.304766, 11.160326], [5.341645, 5.103431, 13.117507], [2.892926, 2.242324, 11.144694], [1.469977, 2.050807, 13.102157], [5.172917, 1.32332, 11.142432], [3.760941, 1.131771, 13.107607], [2.412393, 4.666431, 7.077867], [7.248342, 6.640739, 9.090345], [4.811611, 3.732123, 7.048549], [3.394518, 3.568881, 9.041029], [0.991038, 0.760164, 7.44612], [5.645298, 2.626057, 9.153174], [4.425382, 6.085804, 7.092288], [1.822162, -0.463752, 9.179253], [6.750543, 5.279069, 7.095423], [5.360025, 5.065996, 9.085692], [2.88525, 2.198089, 7.09353], [1.478556, 2.098903, 9.197422], [5.111793, 1.326452, 7.064967], [3.719712, 1.079318, 9.079444]]}}, {"cell": "Σ7(0001) twist boundary with one Pd", "site": "in place of one Co, 0.1 Å from site 2, with like sites only 2.35 Å apart, 13 neighbours at 2.41–3.09 Å and the next at 3.50, +0.3 µB", "energy_from_the_grain_eV": 0.148, "dft_version": "0.2.0", "k_mesh": [5, 5, 2], "energy_eV": -432899.9169127753, "stress_GPa": [[-2.6104, -0.1145, -0.2951], [-0.1145, -2.4383, -0.4462], [-0.2951, -0.4462, -4.4009]], "total_site_moment_bohr_magnetons": 158.37, "start_made_by": "relaxation in the learned potential PET-OMat", "start_angstrom": {"symbols": ["Co", "Co", "Co", "Co", "Co", "Co", "Co", "Co", "Co", "Co", "Co", "Co", "Co", "Co", "Co", "Co", "Co", "Co", "Co", "Co", "Co", "Co", "Co", "Co", "Co", "Co", "Co", "Co", "Co", "Co", "Co", "Co", "Co", "Co", "Co", "Co", "Co", "Co", "Pd", "Co", "Co", "Co", "Co", "Co", "Co", "Co", "Co", "Co", "Co", "Co", "Co", "Co", "Co", "Co", "Co", "Co", "Co", "Co", "Co", "Co", "Co", "Co", "Co", "Co", "Co", "Co", "Co", "Co", "Co", "Co", "Co", "Co", "Co", "Co", "Co", "Co", "Co", "Co", "Co", "Co", "Co", "Co", "Co", "Co"], "cell": [[6.178, 2.140122, 0.0], [1.2356, 6.420366, 0.0], [1.2356, -3.56687, 24.167073]], "positions": [[3.081485, 3.200068, 21.173557], [8.077614, 4.700399, 19.218113], [3.07397, -1.100394, 21.14137], [1.81067, -1.764904, 19.172944], [4.27039, 1.046897, 21.171099], [3.049337, 0.313215, 19.161185], [5.541971, 3.153322, 21.171446], [4.307157, 2.476241, 19.206642], [5.528461, -1.103585, 21.169363], [5.563942, 4.507168, 19.200988], [6.7534, 1.026111, 21.145981], [5.422014, 0.333271, 19.203059], [7.997084, 3.19152, 21.143344], [6.81238, 2.461687, 19.163913], [0.574133, 0.312588, 0.98657], [7.998929, 4.597284, 23.184075], [1.811254, 2.449016, 0.977513], [1.81525, -1.817772, 23.195108], [3.044181, 4.585346, 0.98386], [3.05081, 0.313665, 23.192344], [4.283584, 6.734707, 0.984745], [4.289052, 2.457487, 23.20447], [4.283525, 2.448218, 0.969306], [4.284253, -1.823548, 23.185198], [5.521307, 4.596961, 0.973987], [5.523878, 0.320961, 23.188368], [6.756701, 6.734727, 0.974102], [6.764197, 2.459607, 23.195493], [0.544102, 0.185747, 5.002778], [5.50256, 1.721048, 3.01477], [1.826031, 2.44516, 5.029751], [0.595286, 1.708352, 3.008269], [3.049209, 4.494075, 4.942093], [1.792087, 3.877837, 3.017351], [2.944578, 0.403131, 4.99383], [3.042512, 5.998945, 3.003769], [4.271482, 2.405987, 4.998382], [3.041082, 1.75356, 3.014706], [5.524713, 4.614465, 5.070336], [4.291612, 3.857965, 2.982076], [6.773542, 6.747596, 5.041499], [5.499953, 6.041603, 2.999989], [1.394922, -1.641816, 15.120442], [6.234364, 0.279537, 17.091561], [4.908974, 3.883134, 15.145797], [3.495315, 3.619822, 17.129763], [7.174958, 2.926402, 15.11788], [5.726957, 2.752287, 17.119214], [3.297888, -0.082314, 15.121429], [1.886164, -0.324771, 17.085709], [6.841979, 5.399484, 15.122], [4.168124, -1.121962, 17.087684], [2.943802, 2.343411, 15.149551], [7.638554, 4.184695, 17.073618], [5.25268, 1.408033, 15.15162], [3.849197, 1.229149, 17.131139], [2.61302, 4.803752, 11.142489], [6.140442, 0.314687, 13.106614], [4.906808, 3.880285, 11.149623], [3.490891, 3.667954, 13.09637], [7.204733, 2.970185, 11.143911], [5.781506, 2.756769, 13.097129], [3.325843, -0.087429, 11.138705], [1.904814, -0.302397, 13.087242], [6.858952, 5.412664, 11.15679], [5.430677, 5.201095, 13.102767], [2.971592, 2.34854, 11.151186], [1.5528, 2.141019, 13.107206], [5.262749, 1.437262, 11.148932], [3.849171, 1.228442, 13.099711], [2.547384, 4.878985, 7.134616], [7.366825, 6.747129, 9.107778], [4.862654, 3.834366, 7.247914], [3.476698, 3.699398, 9.119642], [1.102186, 0.909338, 7.115897], [5.823797, 2.752957, 9.11204], [4.642711, 6.266721, 7.160013], [1.926331, -0.281558, 9.111085], [6.885669, 5.425094, 7.162327], [5.458836, 5.194562, 9.135362], [2.997239, 2.366904, 7.095964], [1.576234, 2.168453, 9.114519], [5.278465, 1.48556, 7.099141], [3.850476, 1.241469, 9.088178]]}, "relaxed_by_dft_angstrom": {"symbols": ["Co", "Co", "Co", "Co", "Co", "Co", "Co", "Co", "Co", "Co", "Co", "Co", "Co", "Co", "Co", "Co", "Co", "Co", "Co", "Co", "Co", "Co", "Co", "Co", "Co", "Co", "Co", "Co", "Co", "Co", "Co", "Co", "Co", "Co", "Co", "Co", "Co", "Co", "Pd", "Co", "Co", "Co", "Co", "Co", "Co", "Co", "Co", "Co", "Co", "Co", "Co", "Co", "Co", "Co", "Co", "Co", "Co", "Co", "Co", "Co", "Co", "Co", "Co", "Co", "Co", "Co", "Co", "Co", "Co", "Co", "Co", "Co", "Co", "Co", "Co", "Co", "Co", "Co", "Co", "Co", "Co", "Co", "Co", "Co"], "cell": [[6.178, 2.140122, 0.0], [1.2356, 6.420366, 0.0], [1.2356, -3.56687, 24.167073]], "positions": [[3.080569, 3.196053, 21.183901], [8.076412, 4.703659, 19.217264], [3.074638, -1.099174, 21.144547], [1.806945, -1.761824, 19.183627], [4.271398, 1.049498, 21.177818], [3.046398, 0.31186, 19.159302], [5.543457, 3.156441, 21.174558], [4.308122, 2.472316, 19.20638], [5.528795, -1.104995, 21.174348], [5.560604, 4.504036, 19.193202], [6.753595, 1.026847, 21.162498], [5.418289, 0.328153, 19.210273], [7.997076, 3.188416, 21.146044], [6.810021, 2.461632, 19.153807], [0.570854, 0.312066, 0.995756], [7.999101, 4.596366, 23.177166], [1.80779, 2.450569, 0.987678], [1.814931, -1.82036, 23.186143], [3.045272, 4.583162, 0.994543], [3.047062, 0.310933, 23.185968], [4.282746, 6.728999, 1.001577], [4.289338, 2.455673, 23.200888], [4.284902, 2.444277, 0.981007], [4.282513, -1.825345, 23.18506], [5.522107, 4.595881, 0.967607], [5.521496, 0.319257, 23.183103], [6.757188, 6.727556, 0.980567], [6.761956, 2.459497, 23.187839], [0.54943, 0.17685, 4.998976], [5.503707, 1.704667, 3.002147], [1.805962, 2.427486, 5.005544], [0.588731, 1.698497, 3.011874], [3.045423, 4.459768, 4.951451], [1.792455, 3.874071, 3.011255], [2.955193, 0.387731, 4.995592], [3.042705, 5.991782, 3.007176], [4.289257, 2.390989, 4.984772], [3.042339, 1.747332, 2.996777], [5.528785, 4.608747, 5.087993], [4.291149, 3.857484, 2.966472], [6.767531, 6.731892, 5.053491], [5.497291, 6.032365, 2.997871], [1.392223, -1.6435, 15.122427], [6.236948, 0.287324, 17.100682], [4.90678, 3.887069, 15.140301], [3.495936, 3.625263, 17.142022], [7.17694, 2.928292, 15.110812], [5.726419, 2.757854, 17.110656], [3.296357, -0.080596, 15.119165], [1.891725, -0.321941, 17.087631], [6.841963, 5.401652, 15.122799], [4.173078, -1.115002, 17.083196], [2.946019, 2.345627, 15.149587], [7.637629, 4.189306, 17.073233], [5.251724, 1.410139, 15.151745], [3.849682, 1.235657, 17.135317], [2.614175, 4.808688, 11.139701], [6.141308, 0.319224, 13.109394], [4.904586, 3.881547, 11.14129], [3.490456, 3.672756, 13.098883], [7.200141, 2.976126, 11.145727], [5.783582, 2.759813, 13.101173], [3.323251, -0.086752, 11.134122], [1.90799, -0.299394, 13.092504], [6.862378, 5.414495, 11.150889], [5.433479, 5.204755, 13.100642], [2.972495, 2.350503, 11.151109], [1.553375, 2.143523, 13.114506], [5.256302, 1.438153, 11.145878], [3.849944, 1.234862, 13.104307], [2.551378, 4.89238, 7.129021], [7.367075, 6.754783, 9.114038], [4.851729, 3.834981, 7.265706], [3.46797, 3.707286, 9.127335], [1.099354, 0.915943, 7.106558], [5.829955, 2.759758, 9.112724], [4.643651, 6.279932, 7.170233], [1.929212, -0.275706, 9.105663], [6.893379, 5.426649, 7.160093], [5.461393, 5.207405, 9.15094], [2.99893, 2.368275, 7.057058], [1.58368, 2.172141, 9.105414], [5.27887, 1.493869, 7.095039], [3.856063, 1.258787, 9.084917]]}}, {"cell": "Σ7(0001) twist boundary with one Pd", "site": "in place of one Co, 0.1 Å from site 3, 12 neighbours at 2.48–2.54 Å and the next at 3.49, +0.3 µB", "energy_from_the_grain_eV": 0.176, "dft_version": "0.2.0", "k_mesh": [5, 5, 2], "energy_eV": -432899.8902945319, "stress_GPa": [[-2.5306, -0.0029, 0.0106], [-0.0029, -2.5237, -0.031], [0.0106, -0.031, -4.3514]], "total_site_moment_bohr_magnetons": 158.32, "start_made_by": "relaxation in the learned potential PET-OMat", "start_angstrom": {"symbols": ["Co", "Co", "Co", "Co", "Co", "Co", "Co", "Co", "Co", "Co", "Co", "Co", "Co", "Co", "Co", "Co", "Co", "Co", "Co", "Co", "Co", "Co", "Co", "Co", "Co", "Co", "Co", "Co", "Co", "Co", "Co", "Co", "Co", "Co", "Co", "Co", "Pd", "Co", "Co", "Co", "Co", "Co", "Co", "Co", "Co", "Co", "Co", "Co", "Co", "Co", "Co", "Co", "Co", "Co", "Co", "Co", "Co", "Co", "Co", "Co", "Co", "Co", "Co", "Co", "Co", "Co", "Co", "Co", "Co", "Co", "Co", "Co", "Co", "Co", "Co", "Co", "Co", "Co", "Co", "Co", "Co", "Co", "Co", "Co"], "cell": [[6.178, 2.140122, 0.0], [1.2356, 6.420366, 0.0], [1.2356, -3.56687, 24.167073]], "positions": [[3.115899, 3.238365, 21.17166], [8.10811, 4.734664, 19.206812], [3.111801, -1.064565, 21.140995], [1.848183, -1.739458, 19.164211], [4.304645, 1.084431, 21.17166], [3.071426, 0.335346, 19.164211], [5.575635, 3.190883, 21.17166], [4.33206, 2.504559, 19.20618], [5.56766, -1.062311, 21.16971], [5.610961, 4.539718, 19.206812], [6.793637, 1.065653, 21.140995], [5.455108, 0.379418, 19.206812], [8.033142, 3.232346, 21.140995], [6.840971, 2.497425, 19.164211], [0.620786, 0.373927, 0.981016], [8.042787, 4.640239, 23.186114], [1.851644, 2.501542, 0.979409], [1.856773, -1.770803, 23.19084], [3.090479, 4.636063, 0.981016], [3.094275, 0.358456, 23.19084], [4.342515, 6.783932, 0.981016], [4.33206, 2.504559, 23.205116], [4.33206, 2.504559, 0.96073], [4.326249, -1.776865, 23.186114], [5.569653, 4.654172, 0.979409], [5.569543, 0.370059, 23.186114], [6.810482, 6.778332, 0.979409], [6.809531, 2.505658, 23.19084], [0.626249, 0.273106, 4.957171], [5.567185, 1.762406, 2.976648], [1.786683, 2.486168, 5.065842], [0.622578, 1.785974, 3.047484], [3.175063, 4.691204, 4.957171], [1.866715, 3.931589, 3.047484], [3.016869, 0.409248, 4.957171], [3.09646, 6.071429, 2.968593], [4.33206, 2.504559, 5.031869], [3.071774, 1.805986, 2.976648], [5.588821, 4.718116, 5.065842], [4.35722, 3.945286, 2.976648], [6.856277, 6.72976, 5.065842], [5.564488, 6.076358, 3.047484], [1.359574, -1.677956, 15.11916], [6.207219, 0.234769, 17.083568], [4.872304, 3.840416, 15.148614], [3.461848, 3.58902, 17.126165], [7.138539, 2.889822, 15.11916], [5.706337, 2.715954, 17.126165], [3.262467, -0.118554, 15.11916], [1.86086, -0.348937, 17.084479], [6.80326, 5.358055, 15.121914], [4.124577, -1.156975, 17.083568], [2.905053, 2.304496, 15.148614], [7.606784, 4.155641, 17.083568], [5.218824, 1.368767, 15.148614], [3.827995, 1.208704, 17.126165], [2.5665, 4.746221, 11.140859], [6.098869, 0.266575, 13.105382], [4.859142, 3.828727, 11.148979], [3.449408, 3.620777, 13.096932], [7.156175, 2.912747, 11.140859], [5.740059, 2.710849, 13.096932], [3.273504, -0.14529, 11.140859], [1.86086, -0.348937, 13.08751], [6.80326, 5.358055, 11.159667], [5.386807, 5.153654, 13.105382], [2.921757, 2.298942, 11.148979], [1.510503, 2.09345, 13.105382], [5.215281, 1.386009, 11.148979], [3.806713, 1.182052, 13.096932], [2.476964, 4.759894, 7.129808], [7.316171, 6.682382, 9.122714], [4.839506, 3.826144, 7.16578], [3.442694, 3.64188, 9.106871], [1.034785, 0.84333, 7.129808], [5.761692, 2.706113, 9.106871], [4.54203, 6.190699, 7.129808], [1.86086, -0.348937, 9.101406], [6.80326, 5.358055, 7.152018], [5.399902, 5.140085, 9.122714], [2.933811, 2.283228, 7.16578], [1.515705, 2.111576, 9.122714], [5.222863, 1.404306, 7.16578], [3.791795, 1.165685, 9.106871]]}, "relaxed_by_dft_angstrom": {"symbols": ["Co", "Co", "Co", "Co", "Co", "Co", "Co", "Co", "Co", "Co", "Co", "Co", "Co", "Co", "Co", "Co", "Co", "Co", "Co", "Co", "Co", "Co", "Co", "Co", "Co", "Co", "Co", "Co", "Co", "Co", "Co", "Co", "Co", "Co", "Co", "Co", "Pd", "Co", "Co", "Co", "Co", "Co", "Co", "Co", "Co", "Co", "Co", "Co", "Co", "Co", "Co", "Co", "Co", "Co", "Co", "Co", "Co", "Co", "Co", "Co", "Co", "Co", "Co", "Co", "Co", "Co", "Co", "Co", "Co", "Co", "Co", "Co", "Co", "Co", "Co", "Co", "Co", "Co", "Co", "Co", "Co", "Co", "Co", "Co"], "cell": [[6.178, 2.140122, 0.0], [1.2356, 6.420366, 0.0], [1.2356, -3.56687, 24.167073]], "positions": [[3.115893, 3.23815, 21.179481], [8.108349, 4.73757, 19.207975], [3.111553, -1.064067, 21.144645], [1.848433, -1.738726, 19.164377], [4.304835, 1.084532, 21.179481], [3.070666, 0.335196, 19.164377], [5.575452, 3.190995, 21.179481], [4.33206, 2.504559, 19.206517], [5.56766, -1.062311, 21.179916], [5.613359, 4.538058, 19.207975], [6.794192, 1.065618, 21.144645], [5.452472, 0.378172, 19.207975], [8.032834, 3.231883, 21.144645], [6.841481, 2.496842, 19.164377], [0.617812, 0.375633, 0.994924], [8.043352, 4.638669, 23.183143], [1.853785, 2.50266, 0.989397], [1.857593, -1.769943, 23.186653], [3.090488, 4.632634, 0.994924], [3.093121, 0.358738, 23.186653], [4.34548, 6.785655, 0.994924], [4.33206, 2.504559, 23.206781], [4.33206, 2.504559, 0.956833], [4.324607, -1.776569, 23.183143], [5.569553, 4.651758, 0.989397], [5.57062, 0.371334, 23.183143], [6.808442, 6.779626, 0.989397], [6.809865, 2.504518, 23.186653], [0.625703, 0.265768, 4.952929], [5.563882, 1.761618, 2.97753], [1.790724, 2.496263, 5.061658], [0.624146, 1.789559, 3.037903], [3.181688, 4.6944, 4.952929], [1.862825, 3.931156, 3.037903], [3.010788, 0.413388, 4.952929], [3.09646, 6.071429, 2.962016], [4.33206, 2.504559, 5.05615], [3.072743, 1.809241, 2.97753], [5.595543, 4.709569, 5.061658], [4.359555, 3.942819, 2.97753], [6.845513, 6.728212, 5.061658], [5.566808, 6.073207, 3.037903], [1.359077, -1.678392, 15.117457], [6.208145, 0.234226, 17.085581], [4.871763, 3.840437, 15.147025], [3.462052, 3.588374, 17.127917], [7.138409, 2.89047, 15.117457], [5.705674, 2.716101, 17.127917], [3.263094, -0.118766, 15.117457], [1.86086, -0.348937, 17.086295], [6.80326, 5.358055, 15.122224], [4.124584, -1.155903, 17.085581], [2.905305, 2.304017, 15.147025], [7.605851, 4.155111, 17.085581], [5.219112, 1.369224, 15.147025], [3.828453, 1.209203, 17.127917], [2.568246, 4.747993, 11.138941], [6.099574, 0.266598, 13.107194], [4.860042, 3.827113, 11.142478], [3.449667, 3.620961, 13.098307], [7.156838, 2.91035, 11.138941], [5.740088, 2.710534, 13.098307], [3.271096, -0.144665, 11.138941], [1.86086, -0.348937, 13.093358], [6.80326, 5.358055, 11.156568], [5.386435, 5.154253, 13.107194], [2.922704, 2.300528, 11.142478], [1.510171, 2.092828, 13.107194], [5.213434, 1.386037, 11.142478], [3.806425, 1.182184, 13.098307], [2.474342, 4.746206, 7.114256], [7.323357, 6.680135, 9.12891], [4.831841, 3.831277, 7.164681], [3.440153, 3.639411, 9.107071], [1.024242, 0.852445, 7.114256], [5.760823, 2.709547, 9.107071], [4.555196, 6.195271, 7.114256], [1.86086, -0.348937, 9.07562], [6.80326, 5.358055, 7.154715], [5.398257, 5.147433, 9.12891], [2.933198, 2.274023, 7.164681], [1.510166, 2.106476, 9.12891], [5.231141, 1.408377, 7.164681], [3.795203, 1.16472, 9.107071]]}}], "run_times": ["r²SCAN lattice constants in the DFT code (2 atoms): 114 s on 16 vCPUs (AMD EPYC).", "r²SCAN equation of state in the DFT code (2 atoms): 35 s on 16 vCPUs (AMD EPYC).", "vibrations with the learned potential PET-OMat (96 atoms): 72 s on 16 vCPUs (AMD EPYC).", "search for sites, and vibrations, with the learned potential PET-OMat, 4 runs (80 to 96 atoms): 101 to 211 s each on 16 vCPUs (AMD EPYC, Intel Xeon).", "r²SCAN relaxation, 13 runs (80 to 96 atoms): 153 to 2,662 s each on 60 vCPUs (AMD EPYC).", "search for the boundary's structure with the learned potential PET-OMat, 3 runs (80 to 96 atoms): 78 to 117 s each on 16 vCPUs (Intel Xeon).", "r²SCAN relaxation (84 atoms): 2,105 s on 16 vCPUs (Intel Xeon)."]}